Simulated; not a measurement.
{"series": "The resistance that P adds to conductors' grain boundaries", "what_changes": "the conductor and its boundary, and with them the coverage, which is the calculated one nearest 3 guests per nm²", "about": "These values are gathered from the members' own records, and the series may have further members that aren't given here. A pair of members is compared in the methods that have both. The methods disagree on it if two put it in opposite orders, each by more than any stated margin, and it's otherwise too close to tell if one is within that margin. Signs are counted likewise. A percentage is null where the mean size is within the margin. Agreement between methods doesn't show that they're right.", "quantities": [{"quantity": "the added specific resistance, in fΩ m²", "methods_and_checks": [{"for": ["P at the Σ11 (113)[1-10] symmetric tilt boundary of Cu (fcc), 3.14 per nm²", "P at the Σ11 (332)[1-10] symmetric tilt boundary of Cu (fcc), 3.34 per nm²", "P at the Σ13 (320)[001] symmetric tilt boundary of Cu (fcc), 4.34 per nm²", "P at the Σ13 (431)[-111] symmetric tilt boundary of Cu (fcc), 3.07 per nm²", "P at the Σ13 (510)[001] symmetric tilt boundary of Cu (fcc), 3.07 per nm²", "P at the Σ17 (410)[001] symmetric tilt boundary of Cu (fcc), 3.79 per nm²", "P at the Σ19 (331)[1-10] symmetric tilt boundary of Cu (fcc), 3.59 per nm²", "P at the Σ27 (115)[1-10] symmetric tilt boundary of Cu (fcc), 3.01 per nm²", "P at the Σ3 (111)[1-10] symmetric tilt boundary of Cu (fcc), 3.01 per nm²", "P at the Σ3 (112)[1-10] symmetric tilt boundary of Cu (fcc), 3.19 per nm²", "P at the Σ5 (001) twist boundary of Cu (fcc), 3.13 per nm²", "P at the Σ5 (210)[001] symmetric tilt boundary of Cu (fcc), 3.5 per nm²", "P at the Σ5 (310)[001] symmetric tilt boundary of Cu (fcc), 2.47 per nm²", "P at the Σ7 (321)[-111] symmetric tilt boundary of Cu (fcc), 4.18 per nm²", "P at the Σ9 (114)[1-10] symmetric tilt boundary of Cu (fcc), 3.69 per nm²", "P at the Σ9 (221)[1-10] symmetric tilt boundary of Cu (fcc), 2.61 per nm²", "P at the (10-11)[1-210] symmetric tilt boundary of Ru (hcp), 2.53 per nm²", "P at the (10-12)[1-210] symmetric tilt boundary of Ru (hcp), 2.92 per nm²", "P at the (10-13)[1-210] symmetric tilt boundary of Ru (hcp), 2.25 per nm²", "P at the (11-21)[1-100] symmetric tilt boundary of Ru (hcp), 2.39 per nm²", "P at the (11-22)[1-100] symmetric tilt boundary of Ru (hcp), 4.23 per nm²", "P at the (11-23)[1-100] symmetric tilt boundary of Ru (hcp), 3.63 per nm²", "P at the (11-24)[1-100] symmetric tilt boundary of Ru (hcp), 3.1 per nm²", "P at the (20-21)[1-210] symmetric tilt boundary of Ru (hcp), 4.18 per nm²", "P at the (21-31) twin boundary of Ru (hcp), 3.21 per nm²", "P at the Σ11 (113)[1-10] symmetric tilt boundary of Mo (bcc), 3.04 per nm²", "P at the Σ11 (113)[1-10] symmetric tilt boundary of Rh (fcc), 2.78 per nm²", "P at the Σ11 (332)[1-10] symmetric tilt boundary of Mo (bcc), 4.3 per nm²", "P at the Σ13 (431)[-111] symmetric tilt boundary of Mo (bcc), 3.95 per nm²", "P at the Σ13 (510)[001] symmetric tilt boundary of Mo (bcc), 3.95 per nm²", "P at the Σ17 (530)[001] symmetric tilt boundary of Mo (bcc), 3.46 per nm²", "P at the Σ19 (116)[1-10] symmetric tilt boundary of Mo (bcc), 3.27 per nm²", "P at the Σ3 (110) twist boundary of Mo (bcc), 2.37 per nm²", "P at the Σ3 (111)[1-10] symmetric tilt boundary of Mo (bcc), 2.91 per nm²", "P at the Σ3 (111)[1-10] symmetric tilt boundary of Rh (fcc), 3.2 per nm²", "P at the Σ3 (112)[1-10] symmetric tilt boundary of Mo (bcc), 2.74 per nm²", "P at the Σ3 (112)[1-10] symmetric tilt boundary of Rh (fcc), 2.83 per nm²", "P at the Σ5 (001) twist boundary of Mo (bcc), 2.01 per nm²", "P at the Σ5 (001) twist boundary of Rh (fcc), 2.77 per nm²", "P at the Σ5 (210)[001] symmetric tilt boundary of Mo (bcc), 1.13 per nm²", "P at the Σ5 (210)[001] symmetric tilt boundary of Rh (fcc), 3.1 per nm²", "P at the Σ5 (310)[001] symmetric tilt boundary of Mo (bcc), 3.19 per nm²", "P at the Σ5 (310)[001] symmetric tilt boundary of Rh (fcc), 4.38 per nm²", "P at the Σ7 (0001) twist boundary of Ru (hcp), 2.26 per nm²", "P at the Σ7 (21-30)[0001] symmetric tilt boundary of Ru (hcp), 3.28 per nm²", "P at the Σ7 (321)[-111] symmetric tilt boundary of Mo (bcc), 2.69 per nm²", "P at the Σ7 (321)[-111] symmetric tilt boundary of Rh (fcc), 3.7 per nm²", "P at the Σ9 (114)[1-10] symmetric tilt boundary of Mo (bcc), 2.37 per nm²", "P at the Σ9 (114)[1-10] symmetric tilt boundary of Rh (fcc), 3.26 per nm²", "P at the Σ9 (221)[1-10] symmetric tilt boundary of Mo (bcc), 3.36 per nm²", "P at the Σ9 (221)[1-10] symmetric tilt boundary of Rh (fcc), 2.31 per nm²", "P in place of Al at the (101)[010] symmetric tilt boundary of CuAl2 (θ phase), 4.34 per nm²", "P in place of Al at the (112)[1-10] symmetric tilt boundary of CuAl2 (θ phase), 1.21 per nm²", "P in place of Al at the (211) twin boundary of CuAl2 (θ phase), 2.71 per nm²", "P in place of Al at the Σ11 (113)[1-10] symmetric tilt boundary of Al3Sc (L12), 1.81 per nm²", "P in place of Al at the Σ3 (111)[1-10] symmetric tilt boundary of NiAl (CsCl type), 3.52 per nm²", "P in place of Al at the Σ3 (111)[1-10] symmetric tilt boundary of RuAl (CsCl type), 3.24 per nm²", "P in place of Al at the Σ3 (112)[1-10] symmetric tilt boundary of Al3Sc (L12), 1.22 per nm²", "P in place of Al at the Σ3 (112)[1-10] symmetric tilt boundary of NiAl (CsCl type), 2.49 per nm²", "P in place of Al at the Σ3 (112)[1-10] symmetric tilt boundary of RuAl (CsCl type), 2.29 per nm²", "P in place of Al at the Σ5 (210)[001] symmetric tilt boundary of Al3Sc (L12), 2.68 per nm²", "P in place of Al at the Σ5 (210)[001] symmetric tilt boundary of NiAl (CsCl type), 2.73 per nm²", "P in place of Al at the Σ5 (210)[001] symmetric tilt boundary of RuAl (CsCl type), 2.51 per nm²", "P in place of Al at the Σ5 (310)[001] symmetric tilt boundary of Al3Sc (L12), 1.89 per nm²", "P in place of Al at the Σ5 (310)[001] symmetric tilt boundary of CuAl2 (θ phase), 2.2 per nm²", "P in place of Al at the Σ5 (310)[001] symmetric tilt boundary of NiAl (CsCl type), 3.86 per nm²", "P in place of Al at the Σ5 (310)[001] symmetric tilt boundary of RuAl (CsCl type), 3.55 per nm²", "P in place of Al at the Σ7 (321)[-111] symmetric tilt boundary of NiAl (CsCl type), 3.26 per nm²", "P in place of Al at the Σ7 (321)[-111] symmetric tilt boundary of RuAl (CsCl type), 3.0 per nm²", "P in place of Al at the Σ9 (221)[1-10] symmetric tilt boundary of NiAl (CsCl type), 4.06 per nm²", "P in place of Al at the Σ9 (221)[1-10] symmetric tilt boundary of RuAl (CsCl type), 3.75 per nm²", "P in place of Co at the Σ11 (113)[1-10] symmetric tilt boundary of CoSi2 (fluorite), 2.13 per nm²", "P in place of Co at the Σ3 (112)[1-10] symmetric tilt boundary of CoSi2 (fluorite), 2.89 per nm²", "P in place of Co at the Σ5 (310)[001] symmetric tilt boundary of CoSi2 (fluorite), 1.12 per nm²", "P in place of Co at the Σ9 (221)[1-10] symmetric tilt boundary of CoSi2 (fluorite), 2.36 per nm²", "P in place of Cu at the (101)[010] symmetric tilt boundary of CuAl2 (θ phase), 4.34 per nm²", "P in place of Cu at the (112)[1-10] symmetric tilt boundary of CuAl2 (θ phase), 1.21 per nm²", "P in place of Cu at the (211) twin boundary of CuAl2 (θ phase), 2.71 per nm²", "P in place of Cu at the Σ5 (310)[001] symmetric tilt boundary of CuAl2 (θ phase), 2.2 per nm²", "P in place of Mo at the (112)[1-10] symmetric tilt boundary of MoSi2 (C11b), 2.44 per nm²", "P in place of Ni at the (011) twin boundary of NiSi (MnP type), 3.01 per nm²", "P in place of Ni at the (101) twin boundary of NiSi (MnP type), 1.98 per nm²", "P in place of Ni at the (110) twin boundary of NiSi (MnP type), 2.94 per nm²", "P in place of Ni at the (111) twin boundary of NiSi (MnP type), 2.63 per nm²", "P in place of Ni at the Σ3 (111)[1-10] symmetric tilt boundary of NiAl (CsCl type), 3.52 per nm²", "P in place of Ni at the Σ3 (112)[1-10] symmetric tilt boundary of NiAl (CsCl type), 2.49 per nm²", "P in place of Ni at the Σ5 (210)[001] symmetric tilt boundary of NiAl (CsCl type), 2.73 per nm²", "P in place of Ni at the Σ5 (310)[001] symmetric tilt boundary of NiAl (CsCl type), 3.86 per nm²", "P in place of Ni at the Σ7 (321)[-111] symmetric tilt boundary of NiAl (CsCl type), 3.26 per nm²", "P in place of Ni at the Σ9 (221)[1-10] symmetric tilt boundary of NiAl (CsCl type), 4.06 per nm²", "P in place of Ru at the Σ3 (111)[1-10] symmetric tilt boundary of RuAl (CsCl type), 3.24 per nm²", "P in place of Ru at the Σ3 (112)[1-10] symmetric tilt boundary of RuAl (CsCl type), 2.29 per nm²", "P in place of Ru at the Σ5 (210)[001] symmetric tilt boundary of RuAl (CsCl type), 2.51 per nm²", "P in place of Ru at the Σ5 (310)[001] symmetric tilt boundary of RuAl (CsCl type), 3.55 per nm²", "P in place of Ru at the Σ7 (321)[-111] symmetric tilt boundary of RuAl (CsCl type), 3.0 per nm²", "P in place of Ru at the Σ9 (221)[1-10] symmetric tilt boundary of RuAl (CsCl type), 3.75 per nm²", "P in place of Sc at the Σ11 (113)[1-10] symmetric tilt boundary of Al3Sc (L12), 1.81 per nm²", "P in place of Sc at the Σ3 (112)[1-10] symmetric tilt boundary of Al3Sc (L12), 1.22 per nm²", "P in place of Sc at the Σ5 (210)[001] symmetric tilt boundary of Al3Sc (L12), 2.68 per nm²", "P in place of Sc at the Σ5 (310)[001] symmetric tilt boundary of Al3Sc (L12), 1.89 per nm²", "P in place of Si at the (011) twin boundary of NiSi (MnP type), 3.01 per nm²", "P in place of Si at the (011) twin boundary of TiSi2 (C54), 3.53 per nm²", "P in place of Si at the (101) twin boundary of NiSi (MnP type), 1.98 per nm²", "P in place of Si at the (101) twin boundary of TiSi2 (C54), 2.49 per nm²", "P in place of Si at the (110) twin boundary of NiSi (MnP type), 2.94 per nm²", "P in place of Si at the (111) twin boundary of NiSi (MnP type), 2.63 per nm²", "P in place of Si at the (112)[1-10] symmetric tilt boundary of MoSi2 (C11b), 1.22 per nm²", "P in place of Si at the (113) twin boundary of TiSi2 (C54), 2.79 per nm²", "P in place of Si at the (131) twin boundary of TiSi2 (C54), 2.74 per nm²", "P in place of Si at the Σ11 (113)[1-10] symmetric tilt boundary of CoSi2 (fluorite), 2.13 per nm²", "P in place of Si at the Σ3 (112)[1-10] symmetric tilt boundary of CoSi2 (fluorite), 2.89 per nm²", "P in place of Si at the Σ5 (310)[001] symmetric tilt boundary of CoSi2 (fluorite), 1.12 per nm²", "P in place of Si at the Σ9 (221)[1-10] symmetric tilt boundary of CoSi2 (fluorite), 2.36 per nm²", "P in place of Ti at the (011) twin boundary of TiSi2 (C54), 3.53 per nm²", "P in place of Ti at the (101) twin boundary of TiSi2 (C54), 2.49 per nm²", "P in place of Ti at the (113) twin boundary of TiSi2 (C54), 2.79 per nm²", "P in place of Ti at the (131) twin boundary of TiSi2 (C54), 2.74 per nm²"], "about": "Landauer transmission from plane-wave DFT, in r²SCAN, PBEsol and LAK (the meta-GGA of Lebeda, Aschebrock and Kümmel), across one flat, ordered boundary that r²SCAN relaxed from potentials' proposals. The resistance leaves out the perfect crystals' ballistic one. We found no usable measurement of what a known amount of an impurity adds to a boundary's resistance. On elemental metals' clean boundaries this method missed its lab check, as in earlier studies, since real polycrystals resisted up to several times as much. The guests are an ordered array, relaxed from the lowest site that a dilute search found."}, {"for": ["P at the Σ11 (113)[1-10] symmetric tilt boundary of Ir (fcc), 2.72 per nm²", "P at the Σ3 (111)[1-10] symmetric tilt boundary of Ir (fcc), 3.12 per nm²", "P at the Σ3 (111)[1-10] symmetric tilt boundary of W (bcc), 2.87 per nm²", "P at the Σ3 (112)[1-10] symmetric tilt boundary of Ir (fcc), 2.76 per nm²", "P at the Σ3 (112)[1-10] symmetric tilt boundary of W (bcc), 2.71 per nm²", "P at the Σ5 (001) twist boundary of Ir (fcc), 2.71 per nm²", "P at the Σ5 (210)[001] symmetric tilt boundary of Ir (fcc), 3.03 per nm²", "P at the Σ5 (210)[001] symmetric tilt boundary of W (bcc), 1.11 per nm²", "P at the Σ5 (310)[001] symmetric tilt boundary of Ir (fcc), 1.07 per nm²", "P at the Σ5 (310)[001] symmetric tilt boundary of W (bcc), 3.15 per nm²", "P at the Σ7 (321)[-111] symmetric tilt boundary of Ir (fcc), 3.62 per nm²", "P at the Σ7 (321)[-111] symmetric tilt boundary of W (bcc), 2.66 per nm²", "P at the Σ9 (114)[1-10] symmetric tilt boundary of Ir (fcc), 3.19 per nm²", "P at the Σ9 (114)[1-10] symmetric tilt boundary of W (bcc), 2.35 per nm²", "P at the Σ9 (221)[1-10] symmetric tilt boundary of Ir (fcc), 2.25 per nm²"], "about": "Landauer transmission from plane-wave DFT, in r²SCAN, PBEsol, LAK (the meta-GGA of Lebeda, Aschebrock and Kümmel) and PBEsol+SOC (with spin–orbit coupling), across one flat, ordered boundary that r²SCAN relaxed from potentials' proposals. The resistance leaves out the perfect crystals' ballistic one. We found no usable measurement of what a known amount of an impurity adds to a boundary's resistance. On elemental metals' clean boundaries this method missed its lab check, as in earlier studies, since real polycrystals resisted up to several times as much. The guests are an ordered array, relaxed from the lowest site that a dilute search found."}], "members": [{"member": "P at the Σ11 (113)[1-10] symmetric tilt boundary of Cu (fcc), 3.14 per nm²", "note": "The clean boundary has 0.065 fΩ m² in r²SCAN. In r²SCAN and PBEsol and LAK this cell or the clean one lacks the second, refined self-consistent run, so their difference is less sure.", "r²SCAN": 0.274, "PBEsol": 0.255, "LAK": 0.293}, {"member": "P at the Σ11 (332)[1-10] symmetric tilt boundary of Cu (fcc), 3.34 per nm²", "note": "The clean boundary has 0.183 fΩ m² in r²SCAN. In r²SCAN and PBEsol and LAK this cell or the clean one lacks the second, refined self-consistent run, so their difference is less sure.", "r²SCAN": 0.192, "PBEsol": 0.174, "LAK": 0.211}, {"member": "P at the Σ13 (320)[001] symmetric tilt boundary of Cu (fcc), 4.34 per nm²", "note": "The clean boundary has 0.117 fΩ m² in r²SCAN. From its start at the searched site the grains slid by 0.4 Å, and neighbours' distances changed by up to 0.2 Å. So the boundary has changed its form, and the added resistance includes that. In r²SCAN and PBEsol and LAK this cell or the clean one lacks the second, refined self-consistent run, so their difference is less sure.", "r²SCAN": 0.413, "PBEsol": 0.395, "LAK": 0.441}, {"member": "P at the Σ13 (431)[-111] symmetric tilt boundary of Cu (fcc), 3.07 per nm²", "note": "The clean boundary has 0.141 fΩ m² in r²SCAN. In r²SCAN and PBEsol and LAK this cell or the clean one lacks the second, refined self-consistent run, so their difference is less sure.", "r²SCAN": 0.312, "PBEsol": 0.297, "LAK": 0.329}, {"member": "P at the Σ13 (510)[001] symmetric tilt boundary of Cu (fcc), 3.07 per nm²", "note": "The clean boundary has 0.112 fΩ m² in r²SCAN. In r²SCAN and PBEsol and LAK this cell or the clean one lacks the second, refined self-consistent run, so their difference is less sure.", "r²SCAN": 0.239, "PBEsol": 0.225, "LAK": 0.253}, {"member": "P at the Σ17 (410)[001] symmetric tilt boundary of Cu (fcc), 3.79 per nm²", "note": "The clean boundary has 0.129 fΩ m² in r²SCAN. In r²SCAN and PBEsol and LAK this cell or the clean one lacks the second, refined self-consistent run, so their difference is less sure.", "r²SCAN": 0.31, "PBEsol": 0.291, "LAK": 0.331}, {"member": "P at the Σ19 (331)[1-10] symmetric tilt boundary of Cu (fcc), 3.59 per nm²", "note": "The clean boundary has 0.255 fΩ m² in r²SCAN. In r²SCAN and PBEsol and LAK this cell or the clean one lacks the second, refined self-consistent run, so their difference is less sure.", "r²SCAN": 0.196, "PBEsol": 0.177, "LAK": 0.213}, {"member": "P at the Σ27 (115)[1-10] symmetric tilt boundary of Cu (fcc), 3.01 per nm²", "note": "The clean boundary has 0.121 fΩ m² in r²SCAN. The bicrystal in which it was searched was distorted even in its grains' middles, so thicker grains may have another form. In r²SCAN and PBEsol and LAK this cell or the clean one lacks the second, refined self-consistent run, so their difference is less sure. An atom moved by 0.5 Å in the last relaxation, so this form differs from the bicrystal's.", "r²SCAN": 0.236, "PBEsol": 0.221, "LAK": 0.253}, {"member": "P at the Σ3 (111)[1-10] symmetric tilt boundary of Cu (fcc), 3.01 per nm²", "note": "The clean boundary has 0.0251 fΩ m² in r²SCAN. In r²SCAN the guest hardly binds to this boundary, if at all, so it wouldn't gather there. Its site lies 0.0 Å from the plane. In r²SCAN and PBEsol and LAK this cell or the clean one lacks the second, refined self-consistent run, so their difference is less sure.", "r²SCAN": 0.213, "PBEsol": 0.198, "LAK": 0.23}, {"member": "P at the Σ3 (112)[1-10] symmetric tilt boundary of Cu (fcc), 3.19 per nm²", "note": "The clean boundary has 0.105 fΩ m² in r²SCAN. In r²SCAN and PBEsol and LAK this cell or the clean one lacks the second, refined self-consistent run, so their difference is less sure.", "r²SCAN": 0.26, "PBEsol": 0.246, "LAK": 0.278}, {"member": "P at the Σ5 (001) twist boundary of Cu (fcc), 3.13 per nm²", "note": "The clean boundary has 0.158 fΩ m² in r²SCAN. From its start at the searched site the grains slid by 0.8 Å, and neighbours' distances changed by up to 0.6 Å. So the boundary has changed its form, and the added resistance includes that. In r²SCAN and PBEsol and LAK this cell or the clean one lacks the second, refined self-consistent run, so their difference is less sure.", "r²SCAN": 0.38, "PBEsol": 0.349, "LAK": 0.415}, {"member": "P at the Σ5 (210)[001] symmetric tilt boundary of Cu (fcc), 3.5 per nm²", "note": "The clean boundary has 0.141 fΩ m² in r²SCAN. From its start at the searched site the grains slid by 0.9 Å, and neighbours' distances changed by up to 0.7 Å. So the boundary has changed its form, and the added resistance includes that. In r²SCAN and PBEsol and LAK this cell or the clean one lacks the second, refined self-consistent run, so their difference is less sure.", "r²SCAN": 0.401, "PBEsol": 0.385, "LAK": 0.424}, {"member": "P at the Σ5 (310)[001] symmetric tilt boundary of Cu (fcc), 2.47 per nm²", "note": "The clean boundary has 0.153 fΩ m² in r²SCAN. In r²SCAN and PBEsol and LAK this cell or the clean one lacks the second, refined self-consistent run, so their difference is less sure.", "r²SCAN": 0.191, "PBEsol": 0.176, "LAK": 0.207}, {"member": "P at the Σ7 (321)[-111] symmetric tilt boundary of Cu (fcc), 4.18 per nm²", "note": "The clean boundary has 0.157 fΩ m² in r²SCAN. In r²SCAN and PBEsol and LAK this cell or the clean one lacks the second, refined self-consistent run, so their difference is less sure.", "r²SCAN": 0.366, "PBEsol": 0.342, "LAK": 0.391}, {"member": "P at the Σ9 (114)[1-10] symmetric tilt boundary of Cu (fcc), 3.69 per nm²", "note": "The clean boundary has 0.118 fΩ m² in r²SCAN. Few or none of the search's random starts led straight to this form, so a lower one may well exist. In r²SCAN and PBEsol and LAK this cell or the clean one lacks the second, refined self-consistent run, so their difference is less sure.", "r²SCAN": 0.266, "PBEsol": 0.248, "LAK": 0.287}, {"member": "P at the Σ9 (221)[1-10] symmetric tilt boundary of Cu (fcc), 2.61 per nm²", "note": "The clean boundary has 0.25 fΩ m² in r²SCAN. In r²SCAN and PBEsol and LAK this cell or the clean one lacks the second, refined self-consistent run, so their difference is less sure.", "r²SCAN": 0.158, "PBEsol": 0.141, "LAK": 0.178}, {"member": "P at the (10-11)[1-210] symmetric tilt boundary of Ru (hcp), 2.53 per nm²", "note": "The clean boundary has 0.284 fΩ m² in r²SCAN. In r²SCAN and PBEsol and LAK this cell or the clean one lacks the second, refined self-consistent run, so their difference is less sure.", "r²SCAN": 0.253, "PBEsol": 0.257, "LAK": 0.251}, {"member": "P at the (10-12)[1-210] symmetric tilt boundary of Ru (hcp), 2.92 per nm²", "note": "The clean boundary has 0.544 fΩ m² in r²SCAN. In r²SCAN and PBEsol and LAK this cell or the clean one lacks the second, refined self-consistent run, so their difference is less sure. In the transmission's longer slab r²SCAN leaves a force of 0.13 eV/Å on a relaxed atom.", "r²SCAN": 0.006, "PBEsol": 0.006, "LAK": 0.004}, {"member": "P at the (10-13)[1-210] symmetric tilt boundary of Ru (hcp), 2.25 per nm²", "note": "The clean boundary has 0.319 fΩ m² in r²SCAN. In r²SCAN and PBEsol and LAK this cell or the clean one lacks the second, refined self-consistent run, so their difference is less sure. In the transmission's longer slab r²SCAN leaves a force of 0.16 eV/Å on a relaxed atom.", "r²SCAN": 0.139, "PBEsol": 0.137, "LAK": 0.143}, {"member": "P at the (11-21)[1-100] symmetric tilt boundary of Ru (hcp), 2.39 per nm²", "note": "The clean boundary has 0.396 fΩ m² in r²SCAN. In r²SCAN and PBEsol and LAK this cell or the clean one lacks the second, refined self-consistent run, so their difference is less sure.", "r²SCAN": 0.216, "PBEsol": 0.217, "LAK": 0.216}, {"member": "P at the (11-22)[1-100] symmetric tilt boundary of Ru (hcp), 4.23 per nm²", "note": "The clean boundary has 0.392 fΩ m² in r²SCAN. In r²SCAN and PBEsol and LAK this cell or the clean one lacks the second, refined self-consistent run, so their difference is less sure.", "r²SCAN": 0.341, "PBEsol": 0.344, "LAK": 0.342}, {"member": "P at the (11-23)[1-100] symmetric tilt boundary of Ru (hcp), 3.63 per nm²", "note": "The clean boundary has 0.649 fΩ m² in r²SCAN. From its start at the searched site the grains slid by 0.7 Å, and neighbours' distances changed by up to 0.5 Å. So the boundary has changed its form, and the added resistance includes that. In r²SCAN and PBEsol and LAK this cell or the clean one lacks the second, refined self-consistent run, so their difference is less sure. In the transmission's longer slab r²SCAN leaves a force of 0.12 eV/Å on a relaxed atom.", "r²SCAN": 0.21, "PBEsol": 0.214, "LAK": 0.209}, {"member": "P at the (11-24)[1-100] symmetric tilt boundary of Ru (hcp), 3.1 per nm²", "note": "The clean boundary has 0.743 fΩ m² in r²SCAN. In r²SCAN and PBEsol and LAK this cell or the clean one lacks the second, refined self-consistent run, so their difference is less sure. In the transmission's longer slab r²SCAN leaves a force of 0.18 eV/Å on a relaxed atom.", "r²SCAN": -0.102, "PBEsol": -0.106, "LAK": -0.098}, {"member": "P at the (20-21)[1-210] symmetric tilt boundary of Ru (hcp), 4.18 per nm²", "note": "The clean boundary has 0.466 fΩ m² in r²SCAN. In r²SCAN and PBEsol and LAK this cell or the clean one lacks the second, refined self-consistent run, so their difference is less sure. In the transmission's longer slab r²SCAN leaves a force of 0.16 eV/Å on a relaxed atom.", "r²SCAN": 0.23, "PBEsol": 0.226, "LAK": 0.232}, {"member": "P at the (21-31) twin boundary of Ru (hcp), 3.21 per nm²", "note": "The clean boundary has 0.767 fΩ m² in r²SCAN. In r²SCAN and PBEsol and LAK this cell or the clean one lacks the second, refined self-consistent run, so their difference is less sure.", "r²SCAN": -0.028, "PBEsol": -0.026, "LAK": -0.033}, {"member": "P at the Σ11 (113)[1-10] symmetric tilt boundary of Ir (fcc), 2.72 per nm²", "note": "The clean boundary has 0.284 fΩ m² in r²SCAN. From its start at the searched site the grains slid by 0.0 Å, and neighbours' distances changed by up to 0.7 Å. So the boundary has changed its form, and the added resistance includes that. In r²SCAN and PBEsol and LAK and PBEsol+SOC this cell or the clean one lacks the second, refined self-consistent run, so their difference is less sure.", "r²SCAN": 0.188, "PBEsol": 0.185, "LAK": 0.194, "PBEsol+SOC": 0.179}, {"member": "P at the Σ11 (113)[1-10] symmetric tilt boundary of Mo (bcc), 3.04 per nm²", "note": "The clean boundary has 0.858 fΩ m² in r²SCAN. In r²SCAN and PBEsol and LAK this cell or the clean one lacks the second, refined self-consistent run, so their difference is less sure. In the transmission's longer slab r²SCAN leaves a force of 0.16 eV/Å on a relaxed atom.", "r²SCAN": 0.259, "PBEsol": 0.233, "LAK": 0.288}, {"member": "P at the Σ11 (113)[1-10] symmetric tilt boundary of Rh (fcc), 2.78 per nm²", "note": "The clean boundary has 0.194 fΩ m² in r²SCAN. In r²SCAN and PBEsol and LAK this cell or the clean one lacks the second, refined self-consistent run, so their difference is less sure.", "r²SCAN": 0.094, "PBEsol": 0.09, "LAK": 0.099}, {"member": "P at the Σ11 (332)[1-10] symmetric tilt boundary of Mo (bcc), 4.3 per nm²", "note": "The clean boundary has 0.914 fΩ m² in r²SCAN. From its start at the searched site the grains slid by 0.1 Å, and neighbours' distances changed by up to 0.8 Å. So the boundary has changed its form, and the added resistance includes that. In r²SCAN and PBEsol and LAK this cell or the clean one lacks the second, refined self-consistent run, so their difference is less sure. In the transmission's longer slab r²SCAN leaves a force of 0.14 eV/Å on a relaxed atom.", "r²SCAN": 0.335, "PBEsol": 0.297, "LAK": 0.376}, {"member": "P at the Σ13 (431)[-111] symmetric tilt boundary of Mo (bcc), 3.95 per nm²", "note": "The clean boundary has 0.811 fΩ m² in r²SCAN. From its start at the searched site the grains slid by 0.5 Å, and neighbours' distances changed by up to 1.0 Å. So the boundary has changed its form, and the added resistance includes that. In r²SCAN and PBEsol and LAK this cell or the clean one lacks the second, refined self-consistent run, so their difference is less sure. In the transmission's longer slab r²SCAN leaves a force of 0.13 eV/Å on a relaxed atom.", "r²SCAN": 0.151, "PBEsol": 0.149, "LAK": 0.158}, {"member": "P at the Σ13 (510)[001] symmetric tilt boundary of Mo (bcc), 3.95 per nm²", "note": "The clean boundary has 0.588 fΩ m² in r²SCAN. In r²SCAN and PBEsol and LAK this cell or the clean one lacks the second, refined self-consistent run, so their difference is less sure.", "r²SCAN": 0.321, "PBEsol": 0.308, "LAK": 0.331}, {"member": "P at the Σ17 (530)[001] symmetric tilt boundary of Mo (bcc), 3.46 per nm²", "note": "The clean boundary has 0.861 fΩ m² in r²SCAN. From its start at the searched site the grains slid by 0.7 Å, and neighbours' distances changed by up to 0.8 Å. So the boundary has changed its form, and the added resistance includes that. In r²SCAN and PBEsol and LAK this cell or the clean one lacks the second, refined self-consistent run, so their difference is less sure.", "r²SCAN": 0.085, "PBEsol": 0.076, "LAK": 0.083}, {"member": "P at the Σ19 (116)[1-10] symmetric tilt boundary of Mo (bcc), 3.27 per nm²", "note": "The clean boundary has 0.851 fΩ m² in r²SCAN. In r²SCAN and PBEsol and LAK this cell or the clean one lacks the second, refined self-consistent run, so their difference is less sure.", "r²SCAN": 0.165, "PBEsol": 0.138, "LAK": 0.187}, {"member": "P at the Σ3 (110) twist boundary of Mo (bcc), 2.37 per nm²", "note": "The clean boundary has 0.76 fΩ m² in r²SCAN. From its start at the searched site the grains slid by 0.4 Å, and neighbours' distances changed by up to 0.4 Å. So the boundary has changed its form, and the added resistance includes that. In r²SCAN and PBEsol and LAK this cell or the clean one lacks the second, refined self-consistent run, so their difference is less sure.", "r²SCAN": 0.179, "PBEsol": 0.165, "LAK": 0.196}, {"member": "P at the Σ3 (111)[1-10] symmetric tilt boundary of Ir (fcc), 3.12 per nm²", "note": "The clean boundary has 0.0979 fΩ m² in r²SCAN. In r²SCAN and PBEsol and LAK and PBEsol+SOC this cell or the clean one lacks the second, refined self-consistent run, so their difference is less sure.", "r²SCAN": 0.302, "PBEsol": 0.293, "LAK": 0.314, "PBEsol+SOC": 0.293}, {"member": "P at the Σ3 (111)[1-10] symmetric tilt boundary of Mo (bcc), 2.91 per nm²", "note": "The clean boundary has 0.787 fΩ m² in r²SCAN. The dilute search set a lower form aside, since the host changed in it or the guest left. In r²SCAN and PBEsol and LAK this cell or the clean one lacks the second, refined self-consistent run, so their difference is less sure.", "r²SCAN": 0.085, "PBEsol": 0.076, "LAK": 0.097}, {"member": "P at the Σ3 (111)[1-10] symmetric tilt boundary of Rh (fcc), 3.2 per nm²", "note": "The clean boundary has 0.0737 fΩ m² in r²SCAN. In r²SCAN and PBEsol and LAK this cell or the clean one lacks the second, refined self-consistent run, so their difference is less sure.", "r²SCAN": 0.22, "PBEsol": 0.22, "LAK": 0.222}, {"member": "P at the Σ3 (111)[1-10] symmetric tilt boundary of W (bcc), 2.87 per nm²", "note": "The clean boundary has 1.47 fΩ m² in r²SCAN. The methods differ by more than twofold on what the guest adds, so its size is unsettled. In r²SCAN and PBEsol and LAK and PBEsol+SOC this cell or the clean one lacks the second, refined self-consistent run, so their difference is less sure. An atom moved by 0.3 Å in the last relaxation, so this form differs from the bicrystal's.", "r²SCAN": 0.03, "PBEsol": -0.01, "LAK": 0.01, "PBEsol+SOC": 0.12}, {"member": "P at the Σ3 (112)[1-10] symmetric tilt boundary of Ir (fcc), 2.76 per nm²", "note": "The clean boundary has 0.575 fΩ m² in r²SCAN. In r²SCAN and PBEsol and LAK and PBEsol+SOC this cell or the clean one lacks the second, refined self-consistent run, so their difference is less sure.", "r²SCAN": -0.111, "PBEsol": -0.108, "LAK": -0.121, "PBEsol+SOC": -0.102}, {"member": "P at the Σ3 (112)[1-10] symmetric tilt boundary of Mo (bcc), 2.74 per nm²", "note": "The clean boundary has 0.66 fΩ m² in r²SCAN. In r²SCAN and PBEsol and LAK this cell or the clean one lacks the second, refined self-consistent run, so their difference is less sure. In the transmission's longer slab r²SCAN leaves a force of 0.12 eV/Å on a relaxed atom.", "r²SCAN": 0.276, "PBEsol": 0.244, "LAK": 0.321}, {"member": "P at the Σ3 (112)[1-10] symmetric tilt boundary of Rh (fcc), 2.83 per nm²", "note": "The clean boundary has 0.368 fΩ m² in r²SCAN. In r²SCAN and PBEsol and LAK this cell or the clean one lacks the second, refined self-consistent run, so their difference is less sure.", "r²SCAN": -0.013, "PBEsol": -0.023, "LAK": -0.002}, {"member": "P at the Σ3 (112)[1-10] symmetric tilt boundary of W (bcc), 2.71 per nm²", "note": "The clean boundary has 0.996 fΩ m² in r²SCAN. In r²SCAN and PBEsol and LAK and PBEsol+SOC this cell or the clean one lacks the second, refined self-consistent run, so their difference is less sure. In the transmission's longer slab r²SCAN leaves a force of 0.11 eV/Å on a relaxed atom.", "r²SCAN": 0.429, "PBEsol": 0.359, "LAK": 0.48, "PBEsol+SOC": 0.41}, {"member": "P at the Σ5 (001) twist boundary of Ir (fcc), 2.71 per nm²", "note": "The clean boundary has 0.604 fΩ m² in r²SCAN. From its start at the searched site the grains slid by 0.4 Å, and neighbours' distances changed by up to 0.3 Å. So the boundary has changed its form, and the added resistance includes that. In r²SCAN and PBEsol and LAK and PBEsol+SOC this cell or the clean one lacks the second, refined self-consistent run, so their difference is less sure.", "r²SCAN": 0.207, "PBEsol": 0.186, "LAK": 0.231, "PBEsol+SOC": 0.179}, {"member": "P at the Σ5 (001) twist boundary of Mo (bcc), 2.01 per nm²", "note": "The clean boundary has 1.12 fΩ m² in r²SCAN. From its start at the searched site the grains slid by 0.4 Å, and neighbours' distances changed by up to 0.3 Å. So the boundary has changed its form, and the added resistance includes that. In r²SCAN and PBEsol and LAK this cell or the clean one lacks the second, refined self-consistent run, so their difference is less sure. In the transmission's longer slab r²SCAN leaves a force of 0.12 eV/Å on a relaxed atom.", "r²SCAN": -0.02, "PBEsol": -0.03, "LAK": -0.02}, {"member": "P at the Σ5 (001) twist boundary of Rh (fcc), 2.77 per nm²", "note": "The clean boundary has 0.398 fΩ m² in r²SCAN. From its start at the searched site the grains slid by 0.8 Å, and neighbours' distances changed by up to 0.7 Å. So the boundary has changed its form, and the added resistance includes that. The methods differ by more than twofold on what the guest adds, so its size is unsettled. In r²SCAN and PBEsol and LAK this cell or the clean one lacks the second, refined self-consistent run, so their difference is less sure.", "r²SCAN": 0.048, "PBEsol": 0.032, "LAK": 0.065}, {"member": "P at the Σ5 (210)[001] symmetric tilt boundary of Ir (fcc), 3.03 per nm²", "note": "The clean boundary has 0.456 fΩ m² in r²SCAN. In r²SCAN and PBEsol and LAK and PBEsol+SOC this cell or the clean one lacks the second, refined self-consistent run, so their difference is less sure. In the transmission's longer slab r²SCAN leaves a force of 0.10 eV/Å on a relaxed atom.", "r²SCAN": 0.257, "PBEsol": 0.245, "LAK": 0.271, "PBEsol+SOC": 0.221}, {"member": "P at the Σ5 (210)[001] symmetric tilt boundary of Mo (bcc), 1.13 per nm²", "note": "The clean boundary has 0.946 fΩ m² in r²SCAN. In r²SCAN and PBEsol and LAK this cell or the clean one lacks the second, refined self-consistent run, so their difference is less sure.", "r²SCAN": 0.01, "PBEsol": -0.003, "LAK": 0.03}, {"member": "P at the Σ5 (210)[001] symmetric tilt boundary of Rh (fcc), 3.1 per nm²", "note": "The clean boundary has 0.309 fΩ m² in r²SCAN. In r²SCAN and PBEsol and LAK this cell or the clean one lacks the second, refined self-consistent run, so their difference is less sure. In the transmission's longer slab r²SCAN leaves a force of 0.11 eV/Å on a relaxed atom.", "r²SCAN": 0.08, "PBEsol": 0.07, "LAK": 0.089}, {"member": "P at the Σ5 (210)[001] symmetric tilt boundary of W (bcc), 1.11 per nm²", "note": "The clean boundary has 1.41 fΩ m² in r²SCAN. The methods differ by more than twofold on what the guest adds, so its size is unsettled. In r²SCAN and PBEsol and LAK and PBEsol+SOC this cell or the clean one lacks the second, refined self-consistent run, so their difference is less sure. In the transmission's longer slab r²SCAN leaves a force of 0.13 eV/Å on a relaxed atom.", "r²SCAN": 0.03, "PBEsol": 0.0, "LAK": 0.12, "PBEsol+SOC": -0.01}, {"member": "P at the Σ5 (310)[001] symmetric tilt boundary of Ir (fcc), 1.07 per nm²", "note": "The clean boundary has 0.789 fΩ m² in r²SCAN. In r²SCAN and PBEsol and LAK and PBEsol+SOC this cell or the clean one lacks the second, refined self-consistent run, so their difference is less sure. In the transmission's longer slab r²SCAN leaves a force of 0.11 eV/Å on a relaxed atom.", "r²SCAN": -0.012, "PBEsol": -0.019, "LAK": -0.007, "PBEsol+SOC": -0.039}, {"member": "P at the Σ5 (310)[001] symmetric tilt boundary of Mo (bcc), 3.19 per nm²", "note": "The clean boundary has 0.668 fΩ m² in r²SCAN. From its start at the searched site the grains slid by 0.7 Å, and neighbours' distances changed by up to 0.5 Å. So the boundary has changed its form, and the added resistance includes that. In r²SCAN and PBEsol and LAK this cell or the clean one lacks the second, refined self-consistent run, so their difference is less sure.", "r²SCAN": 0.142, "PBEsol": 0.136, "LAK": 0.165}, {"member": "P at the Σ5 (310)[001] symmetric tilt boundary of Rh (fcc), 4.38 per nm²", "note": "The clean boundary has 0.525 fΩ m² in r²SCAN. From its start at the searched site the grains slid by 0.8 Å, and neighbours' distances changed by up to 0.7 Å. So the boundary has changed its form, and the added resistance includes that. In r²SCAN and PBEsol and LAK this cell or the clean one lacks the second, refined self-consistent run, so their difference is less sure. In the transmission's longer slab r²SCAN leaves a force of 0.10 eV/Å on a relaxed atom.", "r²SCAN": 0.021, "PBEsol": 0.012, "LAK": 0.032}, {"member": "P at the Σ5 (310)[001] symmetric tilt boundary of W (bcc), 3.15 per nm²", "note": "The clean boundary has 1.13 fΩ m² in r²SCAN. From its start at the searched site the grains slid by 0.6 Å, and neighbours' distances changed by up to 0.2 Å. So the boundary has changed its form, and the added resistance includes that. In r²SCAN and PBEsol and LAK and PBEsol+SOC this cell or the clean one lacks the second, refined self-consistent run, so their difference is less sure.", "r²SCAN": 0.04, "PBEsol": 0.06, "LAK": 0.02, "PBEsol+SOC": 0.09}, {"member": "P at the Σ7 (0001) twist boundary of Ru (hcp), 2.26 per nm²", "note": "The clean boundary has 0.627 fΩ m² in r²SCAN. In r²SCAN and PBEsol and LAK this cell or the clean one lacks the second, refined self-consistent run, so their difference is less sure.", "r²SCAN": 0.019, "PBEsol": 0.02, "LAK": 0.019}, {"member": "P at the Σ7 (21-30)[0001] symmetric tilt boundary of Ru (hcp), 3.28 per nm²", "note": "The clean boundary has 0.576 fΩ m² in r²SCAN. From its start at the searched site the grains slid by 0.4 Å, and neighbours' distances changed by up to 0.3 Å. So the boundary has changed its form, and the added resistance includes that. In r²SCAN and PBEsol and LAK this cell or the clean one lacks the second, refined self-consistent run, so their difference is less sure.", "r²SCAN": 0.253, "PBEsol": 0.243, "LAK": 0.265}, {"member": "P at the Σ7 (321)[-111] symmetric tilt boundary of Ir (fcc), 3.62 per nm²", "note": "The clean boundary has 0.755 fΩ m² in r²SCAN. From its start at the searched site the grains slid by 0.5 Å, and neighbours' distances changed by up to 0.2 Å. So the boundary has changed its form, and the added resistance includes that. In r²SCAN and PBEsol and LAK and PBEsol+SOC this cell or the clean one lacks the second, refined self-consistent run, so their difference is less sure.", "r²SCAN": 0.043, "PBEsol": 0.049, "LAK": 0.027, "PBEsol+SOC": 0.056}, {"member": "P at the Σ7 (321)[-111] symmetric tilt boundary of Mo (bcc), 2.69 per nm²", "note": "The clean boundary has 0.767 fΩ m² in r²SCAN. From its start at the searched site the grains slid by 0.4 Å, and neighbours' distances changed by up to 0.7 Å. So the boundary has changed its form, and the added resistance includes that. In r²SCAN and PBEsol and LAK this cell or the clean one lacks the second, refined self-consistent run, so their difference is less sure. In the transmission's longer slab r²SCAN leaves a force of 0.12 eV/Å on a relaxed atom.", "r²SCAN": 0.283, "PBEsol": 0.24, "LAK": 0.334}, {"member": "P at the Σ7 (321)[-111] symmetric tilt boundary of Rh (fcc), 3.7 per nm²", "note": "The clean boundary has 0.503 fΩ m² in r²SCAN. In r²SCAN and PBEsol and LAK this cell or the clean one lacks the second, refined self-consistent run, so their difference is less sure.", "r²SCAN": -0.01, "PBEsol": -0.011, "LAK": -0.002}, {"member": "P at the Σ7 (321)[-111] symmetric tilt boundary of W (bcc), 2.66 per nm²", "note": "The clean boundary has 1.17 fΩ m² in r²SCAN. In r²SCAN and PBEsol and LAK and PBEsol+SOC this cell or the clean one lacks the second, refined self-consistent run, so their difference is less sure. In the transmission's longer slab r²SCAN leaves a force of 0.10 eV/Å on a relaxed atom.", "r²SCAN": 0.58, "PBEsol": 0.46, "LAK": 0.81, "PBEsol+SOC": 0.53}, {"member": "P at the Σ9 (114)[1-10] symmetric tilt boundary of Ir (fcc), 3.19 per nm²", "note": "The clean boundary has 0.55 fΩ m² in r²SCAN. Few or none of the search's random starts led straight to this form, so a lower one may well exist. In r²SCAN and PBEsol and LAK and PBEsol+SOC this cell or the clean one lacks the second, refined self-consistent run, so their difference is less sure.", "r²SCAN": 0.182, "PBEsol": 0.173, "LAK": 0.197, "PBEsol+SOC": 0.17}, {"member": "P at the Σ9 (114)[1-10] symmetric tilt boundary of Mo (bcc), 2.37 per nm²", "note": "The clean boundary has 0.891 fΩ m² in r²SCAN. The methods differ by more than twofold on what the guest adds, so its size is unsettled. In r²SCAN and PBEsol and LAK this cell or the clean one lacks the second, refined self-consistent run, so their difference is less sure.", "r²SCAN": -0.034, "PBEsol": -0.005, "LAK": -0.064}, {"member": "P at the Σ9 (114)[1-10] symmetric tilt boundary of Rh (fcc), 3.26 per nm²", "note": "The clean boundary has 0.41 fΩ m² in r²SCAN. From its start at the searched site the grains slid by 0.5 Å, and neighbours' distances changed by up to 0.4 Å. So the boundary has changed its form, and the added resistance includes that. In r²SCAN and PBEsol and LAK this cell or the clean one lacks the second, refined self-consistent run, so their difference is less sure.", "r²SCAN": 0.142, "PBEsol": 0.138, "LAK": 0.148}, {"member": "P at the Σ9 (114)[1-10] symmetric tilt boundary of W (bcc), 2.35 per nm²", "note": "The clean boundary has 1.32 fΩ m² in r²SCAN. The methods differ by more than twofold on what the guest adds, so its size is unsettled. In r²SCAN and PBEsol and LAK and PBEsol+SOC this cell or the clean one lacks the second, refined self-consistent run, so their difference is less sure. In the transmission's longer slab r²SCAN leaves a force of 0.10 eV/Å on a relaxed atom.", "r²SCAN": 0.34, "PBEsol": 0.27, "LAK": 0.37, "PBEsol+SOC": 0.19}, {"member": "P at the Σ9 (221)[1-10] symmetric tilt boundary of Ir (fcc), 2.25 per nm²", "note": "The clean boundary has 0.634 fΩ m² in r²SCAN. In r²SCAN and PBEsol and LAK and PBEsol+SOC this cell or the clean one lacks the second, refined self-consistent run, so their difference is less sure.", "r²SCAN": 0.064, "PBEsol": 0.06, "LAK": 0.065, "PBEsol+SOC": 0.042}, {"member": "P at the Σ9 (221)[1-10] symmetric tilt boundary of Mo (bcc), 3.36 per nm²", "note": "The clean boundary has 0.894 fΩ m² in r²SCAN. In r²SCAN and PBEsol and LAK this cell or the clean one lacks the second, refined self-consistent run, so their difference is less sure. In the transmission's longer slab r²SCAN leaves a force of 0.12 eV/Å on a relaxed atom.", "r²SCAN": 0.195, "PBEsol": 0.147, "LAK": 0.264}, {"member": "P at the Σ9 (221)[1-10] symmetric tilt boundary of Rh (fcc), 2.31 per nm²", "note": "The clean boundary has 0.404 fΩ m² in r²SCAN. In r²SCAN and PBEsol and LAK this cell or the clean one lacks the second, refined self-consistent run, so their difference is less sure.", "r²SCAN": 0.078, "PBEsol": 0.077, "LAK": 0.079}, {"member": "P in place of Al at the (101)[010] symmetric tilt boundary of CuAl2 (θ phase), 4.34 per nm²", "note": "The clean boundary has 0.669 fΩ m² in r²SCAN. In r²SCAN and PBEsol and LAK this cell or the clean one lacks the second, refined self-consistent run, so their difference is less sure.", "r²SCAN": 0.495, "PBEsol": 0.427, "LAK": 0.525}, {"member": "P in place of Al at the (112)[1-10] symmetric tilt boundary of CuAl2 (θ phase), 1.21 per nm²", "note": "The clean boundary has 0.588 fΩ m² in r²SCAN. Its disturbed atoms lie in separate layers, or spread over more than 9 Å, so it may include a fault beside the named boundary, and its values are those of the whole. Few or none of the search's random starts led straight to this form, so a lower one may well exist. In r²SCAN and PBEsol and LAK this cell or the clean one lacks the second, refined self-consistent run, so their difference is less sure.", "r²SCAN": 0.108, "PBEsol": 0.098, "LAK": 0.11}, {"member": "P in place of Al at the (211) twin boundary of CuAl2 (θ phase), 2.71 per nm²", "note": "The clean boundary has 0.914 fΩ m² in r²SCAN. Its disturbed atoms lie in separate layers, or spread over more than 9 Å, so it may include a fault beside the named boundary, and its values are those of the whole. In r²SCAN and PBEsol and LAK this cell or the clean one lacks the second, refined self-consistent run, so their difference is less sure.", "r²SCAN": 0.25, "PBEsol": 0.237, "LAK": 0.25}, {"member": "P in place of Al at the Σ11 (113)[1-10] symmetric tilt boundary of Al3Sc (L12), 1.81 per nm²", "note": "The clean boundary has 1.74 fΩ m² in r²SCAN. In r²SCAN and PBEsol and LAK this cell or the clean one lacks the second, refined self-consistent run, so their difference is less sure.", "r²SCAN": -0.04, "PBEsol": -0.05, "LAK": -0.05}, {"member": "P in place of Al at the Σ3 (111)[1-10] symmetric tilt boundary of NiAl (CsCl type), 3.52 per nm²", "note": "The clean boundary has 0.7 fΩ m² in r²SCAN. In r²SCAN and PBEsol and LAK this cell or the clean one lacks the second, refined self-consistent run, so their difference is less sure.", "r²SCAN": 0.224, "PBEsol": 0.223, "LAK": 0.215}, {"member": "P in place of Al at the Σ3 (111)[1-10] symmetric tilt boundary of RuAl (CsCl type), 3.24 per nm²", "note": "The clean boundary has 1.5 fΩ m² in r²SCAN. In r²SCAN and PBEsol and LAK this cell or the clean one lacks the second, refined self-consistent run, so their difference is less sure.", "r²SCAN": -0.02, "PBEsol": -0.04, "LAK": 0.0}, {"member": "P in place of Al at the Σ3 (112)[1-10] symmetric tilt boundary of Al3Sc (L12), 1.22 per nm²", "note": "The clean boundary has 1.78 fΩ m² in r²SCAN. In r²SCAN and PBEsol and LAK this cell or the clean one lacks the second, refined self-consistent run, so their difference is less sure. In the transmission's longer slab r²SCAN leaves a force of 0.10 eV/Å on a relaxed atom.", "r²SCAN": -0.01, "PBEsol": -0.01, "LAK": 0.0}, {"member": "P in place of Al at the Σ3 (112)[1-10] symmetric tilt boundary of NiAl (CsCl type), 2.49 per nm²", "note": "The clean boundary has 0.291 fΩ m² in r²SCAN. In r²SCAN and PBEsol and LAK this cell or the clean one lacks the second, refined self-consistent run, so their difference is less sure.", "r²SCAN": 0.134, "PBEsol": 0.135, "LAK": 0.129}, {"member": "P in place of Al at the Σ3 (112)[1-10] symmetric tilt boundary of RuAl (CsCl type), 2.29 per nm²", "note": "The clean boundary has 0.655 fΩ m² in r²SCAN. In r²SCAN the guest hardly binds to this boundary, if at all, so it wouldn't gather there. Its site lies 1.4 Å from the plane. In r²SCAN and PBEsol and LAK this cell or the clean one lacks the second, refined self-consistent run, so their difference is less sure.", "r²SCAN": 0.06, "PBEsol": 0.063, "LAK": 0.055}, {"member": "P in place of Al at the Σ5 (210)[001] symmetric tilt boundary of Al3Sc (L12), 2.68 per nm²", "note": "The clean boundary has 1.54 fΩ m² in r²SCAN. In r²SCAN and PBEsol and LAK this cell or the clean one lacks the second, refined self-consistent run, so their difference is less sure.", "r²SCAN": 0.5, "PBEsol": 0.47, "LAK": 0.5}, {"member": "P in place of Al at the Σ5 (210)[001] symmetric tilt boundary of NiAl (CsCl type), 2.73 per nm²", "note": "The clean boundary has 0.817 fΩ m² in r²SCAN. In r²SCAN and PBEsol and LAK this cell or the clean one lacks the second, refined self-consistent run, so their difference is less sure.", "r²SCAN": 0.03, "PBEsol": 0.033, "LAK": 0.036}, {"member": "P in place of Al at the Σ5 (210)[001] symmetric tilt boundary of RuAl (CsCl type), 2.51 per nm²", "note": "The clean boundary has 1.81 fΩ m² in r²SCAN. In r²SCAN and PBEsol and LAK this cell or the clean one lacks the second, refined self-consistent run, so their difference is less sure. In the transmission's longer slab r²SCAN leaves a force of 0.16 eV/Å on a relaxed atom.", "r²SCAN": 0.49, "PBEsol": 0.45, "LAK": 0.53}, {"member": "P in place of Al at the Σ5 (310)[001] symmetric tilt boundary of Al3Sc (L12), 1.89 per nm²", "note": "The clean boundary has 1.79 fΩ m² in r²SCAN. In r²SCAN and PBEsol and LAK this cell or the clean one lacks the second, refined self-consistent run, so their difference is less sure.", "r²SCAN": 0.31, "PBEsol": 0.33, "LAK": 0.31}, {"member": "P in place of Al at the Σ5 (310)[001] symmetric tilt boundary of CuAl2 (θ phase), 2.2 per nm²", "note": "The clean boundary has 0.502 fΩ m² in r²SCAN. Its disturbed atoms lie in separate layers, or spread over more than 9 Å, so it may include a fault beside the named boundary, and its values are those of the whole. In r²SCAN and PBEsol and LAK this cell or the clean one lacks the second, refined self-consistent run, so their difference is less sure.", "r²SCAN": 0.218, "PBEsol": 0.22, "LAK": 0.233}, {"member": "P in place of Al at the Σ5 (310)[001] symmetric tilt boundary of NiAl (CsCl type), 3.86 per nm²", "note": "The clean boundary has 0.575 fΩ m² in r²SCAN. From its start at the searched site the grains slid by 0.4 Å, and neighbours' distances changed by up to 0.4 Å. So the boundary has changed its form, and the added resistance includes that. In r²SCAN and PBEsol and LAK this cell or the clean one lacks the second, refined self-consistent run, so their difference is less sure.", "r²SCAN": 0.411, "PBEsol": 0.375, "LAK": 0.449}, {"member": "P in place of Al at the Σ5 (310)[001] symmetric tilt boundary of RuAl (CsCl type), 3.55 per nm²", "note": "The clean boundary has 2.39 fΩ m² in r²SCAN. In r²SCAN and PBEsol and LAK this cell or the clean one lacks the second, refined self-consistent run, so their difference is less sure. In the transmission's longer slab r²SCAN leaves a force of 0.11 eV/Å on a relaxed atom.", "r²SCAN": 0.25, "PBEsol": 0.26, "LAK": 0.27}, {"member": "P in place of Al at the Σ7 (321)[-111] symmetric tilt boundary of NiAl (CsCl type), 3.26 per nm²", "note": "The clean boundary has 0.739 fΩ m² in r²SCAN. In r²SCAN and PBEsol and LAK this cell or the clean one lacks the second, refined self-consistent run, so their difference is less sure.", "r²SCAN": 0.148, "PBEsol": 0.149, "LAK": 0.141}, {"member": "P in place of Al at the Σ7 (321)[-111] symmetric tilt boundary of RuAl (CsCl type), 3.0 per nm²", "note": "The clean boundary has 1.12 fΩ m² in r²SCAN. In r²SCAN and PBEsol and LAK this cell or the clean one lacks the second, refined self-consistent run, so their difference is less sure.", "r²SCAN": -0.09, "PBEsol": -0.08, "LAK": -0.12}, {"member": "P in place of Al at the Σ9 (221)[1-10] symmetric tilt boundary of NiAl (CsCl type), 4.06 per nm²", "note": "The clean boundary has 1.11 fΩ m² in r²SCAN. Few or none of the search's random starts led straight to this form, so a lower one may well exist. From its start at the searched site the grains slid by 0.4 Å, and neighbours' distances changed by up to 0.2 Å. So the boundary has changed its form, and the added resistance includes that. In r²SCAN and PBEsol and LAK this cell or the clean one lacks the second, refined self-consistent run, so their difference is less sure.", "r²SCAN": 0.06, "PBEsol": 0.06, "LAK": 0.04}, {"member": "P in place of Al at the Σ9 (221)[1-10] symmetric tilt boundary of RuAl (CsCl type), 3.75 per nm²", "note": "The clean boundary has 0.85 fΩ m² in r²SCAN. In r²SCAN and PBEsol and LAK this cell or the clean one lacks the second, refined self-consistent run, so their difference is less sure.", "r²SCAN": 0.185, "PBEsol": 0.177, "LAK": 0.178}, {"member": "P in place of Co at the Σ11 (113)[1-10] symmetric tilt boundary of CoSi2 (fluorite), 2.13 per nm²", "note": "The clean boundary has 1.99 fΩ m² in r²SCAN. In r²SCAN and PBEsol and LAK this cell or the clean one lacks the second, refined self-consistent run, so their difference is less sure.", "r²SCAN": 0.1, "PBEsol": 0.14, "LAK": 0.08}, {"member": "P in place of Co at the Σ3 (112)[1-10] symmetric tilt boundary of CoSi2 (fluorite), 2.89 per nm²", "note": "The clean boundary has 1.71 fΩ m² in r²SCAN. From its start at the searched site the grains slid by 0.4 Å, and neighbours' distances changed by up to 0.4 Å. So the boundary has changed its form, and the added resistance includes that. In r²SCAN and PBEsol and LAK this cell or the clean one lacks the second, refined self-consistent run, so their difference is less sure.", "r²SCAN": 0.4, "PBEsol": 0.36, "LAK": 0.41}, {"member": "P in place of Co at the Σ5 (310)[001] symmetric tilt boundary of CoSi2 (fluorite), 1.12 per nm²", "note": "The clean boundary has 2.35 fΩ m² in r²SCAN. Few or none of the search's random starts led straight to this form, so a lower one may well exist. In r²SCAN and PBEsol and LAK this cell or the clean one lacks the second, refined self-consistent run, so their difference is less sure.", "r²SCAN": 0.33, "PBEsol": 0.29, "LAK": 0.35}, {"member": "P in place of Co at the Σ9 (221)[1-10] symmetric tilt boundary of CoSi2 (fluorite), 2.36 per nm²", "note": "The clean boundary has 1.98 fΩ m² in r²SCAN. In r²SCAN the guest hardly binds to this boundary, if at all, so it wouldn't gather there. Its site lies 0.3 Å from the plane. In r²SCAN and PBEsol and LAK this cell or the clean one lacks the second, refined self-consistent run, so their difference is less sure.", "r²SCAN": 0.05, "PBEsol": 0.06, "LAK": 0.02}, {"member": "P in place of Cu at the (101)[010] symmetric tilt boundary of CuAl2 (θ phase), 4.34 per nm²", "note": "The clean boundary has 0.669 fΩ m² in r²SCAN. In r²SCAN the guest hardly binds to this boundary, if at all, so it wouldn't gather there. Its site lies 1.3 Å from the plane. From its start at the searched site the grains slid by 1.3 Å, and neighbours' distances changed by up to 0.7 Å. So the boundary has changed its form, and the added resistance includes that. In r²SCAN and PBEsol and LAK this cell or the clean one lacks the second, refined self-consistent run, so their difference is less sure.", "r²SCAN": 0.374, "PBEsol": 0.323, "LAK": 0.408}, {"member": "P in place of Cu at the (112)[1-10] symmetric tilt boundary of CuAl2 (θ phase), 1.21 per nm²", "note": "The clean boundary has 0.588 fΩ m² in r²SCAN. Its disturbed atoms lie in separate layers, or spread over more than 9 Å, so it may include a fault beside the named boundary, and its values are those of the whole. Few or none of the search's random starts led straight to this form, so a lower one may well exist. In r²SCAN and PBEsol and LAK this cell or the clean one lacks the second, refined self-consistent run, so their difference is less sure.", "r²SCAN": 0.143, "PBEsol": 0.132, "LAK": 0.149}, {"member": "P in place of Cu at the (211) twin boundary of CuAl2 (θ phase), 2.71 per nm²", "note": "The clean boundary has 0.914 fΩ m² in r²SCAN. Its disturbed atoms lie in separate layers, or spread over more than 9 Å, so it may include a fault beside the named boundary, and its values are those of the whole. In r²SCAN and PBEsol and LAK this cell or the clean one lacks the second, refined self-consistent run, so their difference is less sure.", "r²SCAN": 0.104, "PBEsol": 0.09, "LAK": 0.111}, {"member": "P in place of Cu at the Σ5 (310)[001] symmetric tilt boundary of CuAl2 (θ phase), 2.2 per nm²", "note": "The clean boundary has 0.502 fΩ m² in r²SCAN. Its disturbed atoms lie in separate layers, or spread over more than 9 Å, so it may include a fault beside the named boundary, and its values are those of the whole. In r²SCAN and PBEsol and LAK this cell or the clean one lacks the second, refined self-consistent run, so their difference is less sure.", "r²SCAN": 0.224, "PBEsol": 0.233, "LAK": 0.23}, {"member": "P in place of Mo at the (112)[1-10] symmetric tilt boundary of MoSi2 (C11b), 2.44 per nm²", "note": "The clean boundary has 14.8 fΩ m² in r²SCAN. In r²SCAN and PBEsol and LAK this cell or the clean one lacks the second, refined self-consistent run, so their difference is less sure. That matters more in this crystal. In the transmission's longer slab r²SCAN leaves a force of 0.11 eV/Å on a relaxed atom. In r²SCAN, PBEsol and LAK: a crystal has few channels. ", "r²SCAN": 11.9, "PBEsol": 10.8, "LAK": 13.7}, {"member": "P in place of Ni at the (011) twin boundary of NiSi (MnP type), 3.01 per nm²", "note": "The clean boundary has 1.84 fΩ m² in r²SCAN. From its start at the searched site the grains slid by 0.1 Å, and neighbours' distances changed by up to 0.9 Å. So the boundary has changed its form, and the added resistance includes that. In r²SCAN and PBEsol and LAK this cell or the clean one lacks the second, refined self-consistent run, so their difference is less sure.", "r²SCAN": 0.31, "PBEsol": 0.25, "LAK": 0.37}, {"member": "P in place of Ni at the (101) twin boundary of NiSi (MnP type), 1.98 per nm²", "note": "The clean boundary has 1.67 fΩ m² in r²SCAN. Few or none of the search's random starts led straight to this form, so a lower one may well exist. In r²SCAN and PBEsol and LAK this cell or the clean one lacks the second, refined self-consistent run, so their difference is less sure.", "r²SCAN": -0.23, "PBEsol": -0.21, "LAK": -0.24}, {"member": "P in place of Ni at the (110) twin boundary of NiSi (MnP type), 2.94 per nm²", "note": "The clean boundary has 1.17 fΩ m² in r²SCAN. In r²SCAN and PBEsol and LAK this cell or the clean one lacks the second, refined self-consistent run, so their difference is less sure.", "r²SCAN": 1.18, "PBEsol": 1.07, "LAK": 1.28}, {"member": "P in place of Ni at the (111) twin boundary of NiSi (MnP type), 2.63 per nm²", "note": "The clean boundary has 1.55 fΩ m² in r²SCAN. In r²SCAN and PBEsol and LAK this cell or the clean one lacks the second, refined self-consistent run, so their difference is less sure.", "r²SCAN": 0.09, "PBEsol": 0.12, "LAK": 0.05}, {"member": "P in place of Ni at the Σ3 (111)[1-10] symmetric tilt boundary of NiAl (CsCl type), 3.52 per nm²", "note": "The clean boundary has 0.7 fΩ m² in r²SCAN. In r²SCAN and PBEsol and LAK this cell or the clean one lacks the second, refined self-consistent run, so their difference is less sure.", "r²SCAN": 0.456, "PBEsol": 0.417, "LAK": 0.494}, {"member": "P in place of Ni at the Σ3 (112)[1-10] symmetric tilt boundary of NiAl (CsCl type), 2.49 per nm²", "note": "The clean boundary has 0.291 fΩ m² in r²SCAN. In r²SCAN and PBEsol and LAK this cell or the clean one lacks the second, refined self-consistent run, so their difference is less sure.", "r²SCAN": 0.45, "PBEsol": 0.428, "LAK": 0.463}, {"member": "P in place of Ni at the Σ5 (210)[001] symmetric tilt boundary of NiAl (CsCl type), 2.73 per nm²", "note": "The clean boundary has 0.817 fΩ m² in r²SCAN. In r²SCAN and PBEsol and LAK this cell or the clean one lacks the second, refined self-consistent run, so their difference is less sure.", "r²SCAN": 0.383, "PBEsol": 0.361, "LAK": 0.404}, {"member": "P in place of Ni at the Σ5 (310)[001] symmetric tilt boundary of NiAl (CsCl type), 3.86 per nm²", "note": "The clean boundary has 0.575 fΩ m² in r²SCAN. In r²SCAN and PBEsol and LAK this cell or the clean one lacks the second, refined self-consistent run, so their difference is less sure.", "r²SCAN": 0.709, "PBEsol": 0.663, "LAK": 0.743}, {"member": "P in place of Ni at the Σ7 (321)[-111] symmetric tilt boundary of NiAl (CsCl type), 3.26 per nm²", "note": "The clean boundary has 0.739 fΩ m² in r²SCAN. From its start at the searched site the grains slid by 0.7 Å, and neighbours' distances changed by up to 0.7 Å. So the boundary has changed its form, and the added resistance includes that. In r²SCAN and PBEsol and LAK this cell or the clean one lacks the second, refined self-consistent run, so their difference is less sure.", "r²SCAN": 0.492, "PBEsol": 0.439, "LAK": 0.508}, {"member": "P in place of Ni at the Σ9 (221)[1-10] symmetric tilt boundary of NiAl (CsCl type), 4.06 per nm²", "note": "The clean boundary has 1.11 fΩ m² in r²SCAN. Few or none of the search's random starts led straight to this form, so a lower one may well exist. In r²SCAN and PBEsol and LAK this cell or the clean one lacks the second, refined self-consistent run, so their difference is less sure.", "r²SCAN": 0.16, "PBEsol": 0.17, "LAK": 0.15}, {"member": "P in place of Ru at the Σ3 (111)[1-10] symmetric tilt boundary of RuAl (CsCl type), 3.24 per nm²", "note": "The clean boundary has 1.5 fΩ m² in r²SCAN. In r²SCAN and PBEsol and LAK this cell or the clean one lacks the second, refined self-consistent run, so their difference is less sure.", "r²SCAN": 0.57, "PBEsol": 0.5, "LAK": 0.64}, {"member": "P in place of Ru at the Σ3 (112)[1-10] symmetric tilt boundary of RuAl (CsCl type), 2.29 per nm²", "note": "The clean boundary has 0.655 fΩ m² in r²SCAN. From its start at the searched site the grains slid by 0.1 Å, and neighbours' distances changed by up to 0.8 Å. So the boundary has changed its form, and the added resistance includes that. In r²SCAN and PBEsol and LAK this cell or the clean one lacks the second, refined self-consistent run, so their difference is less sure.", "r²SCAN": 0.642, "PBEsol": 0.631, "LAK": 0.659}, {"member": "P in place of Ru at the Σ5 (210)[001] symmetric tilt boundary of RuAl (CsCl type), 2.51 per nm²", "note": "The clean boundary has 1.81 fΩ m² in r²SCAN. From its start at the searched site the grains slid by 1.7 Å, and neighbours' distances changed by up to 1.3 Å. So the boundary has changed its form, and the added resistance includes that. In r²SCAN and PBEsol and LAK this cell or the clean one lacks the second, refined self-consistent run, so their difference is less sure. In the transmission's longer slab r²SCAN leaves a force of 0.16 eV/Å on a relaxed atom.", "r²SCAN": 0.83, "PBEsol": 0.81, "LAK": 0.9}, {"member": "P in place of Ru at the Σ5 (310)[001] symmetric tilt boundary of RuAl (CsCl type), 3.55 per nm²", "note": "The clean boundary has 2.39 fΩ m² in r²SCAN. From its start at the searched site the grains slid by 0.7 Å, and neighbours' distances changed by up to 0.4 Å. So the boundary has changed its form, and the added resistance includes that. In r²SCAN and PBEsol and LAK this cell or the clean one lacks the second, refined self-consistent run, so their difference is less sure. In the transmission's longer slab r²SCAN leaves a force of 0.11 eV/Å on a relaxed atom.", "r²SCAN": -0.12, "PBEsol": -0.08, "LAK": -0.15}, {"member": "P in place of Ru at the Σ7 (321)[-111] symmetric tilt boundary of RuAl (CsCl type), 3.0 per nm²", "note": "The clean boundary has 1.12 fΩ m² in r²SCAN. From its start at the searched site the grains slid by 1.4 Å, and neighbours' distances changed by up to 1.1 Å. So the boundary has changed its form, and the added resistance includes that. In r²SCAN and PBEsol and LAK this cell or the clean one lacks the second, refined self-consistent run, so their difference is less sure.", "r²SCAN": 0.5, "PBEsol": 0.5, "LAK": 0.5}, {"member": "P in place of Ru at the Σ9 (221)[1-10] symmetric tilt boundary of RuAl (CsCl type), 3.75 per nm²", "note": "The clean boundary has 0.85 fΩ m² in r²SCAN. From its start at the searched site the grains slid by 0.8 Å, and neighbours' distances changed by up to 1.5 Å. So the boundary has changed its form, and the added resistance includes that. In r²SCAN and PBEsol and LAK this cell or the clean one lacks the second, refined self-consistent run, so their difference is less sure.", "r²SCAN": 0.558, "PBEsol": 0.537, "LAK": 0.595}, {"member": "P in place of Sc at the Σ11 (113)[1-10] symmetric tilt boundary of Al3Sc (L12), 1.81 per nm²", "note": "The clean boundary has 1.74 fΩ m² in r²SCAN. From its start at the searched site the grains slid by 0.2 Å, and neighbours' distances changed by up to 1.3 Å. So the boundary has changed its form, and the added resistance includes that. In r²SCAN and PBEsol and LAK this cell or the clean one lacks the second, refined self-consistent run, so their difference is less sure.", "r²SCAN": -0.3, "PBEsol": -0.31, "LAK": -0.3}, {"member": "P in place of Sc at the Σ3 (112)[1-10] symmetric tilt boundary of Al3Sc (L12), 1.22 per nm²", "note": "The clean boundary has 1.78 fΩ m² in r²SCAN. In r²SCAN and PBEsol and LAK this cell or the clean one lacks the second, refined self-consistent run, so their difference is less sure. In the transmission's longer slab r²SCAN leaves a force of 0.10 eV/Å on a relaxed atom.", "r²SCAN": 0.01, "PBEsol": 0.0, "LAK": 0.03}, {"member": "P in place of Sc at the Σ5 (210)[001] symmetric tilt boundary of Al3Sc (L12), 2.68 per nm²", "note": "The clean boundary has 1.54 fΩ m² in r²SCAN. In r²SCAN and PBEsol and LAK this cell or the clean one lacks the second, refined self-consistent run, so their difference is less sure.", "r²SCAN": 0.37, "PBEsol": 0.39, "LAK": 0.37}, {"member": "P in place of Sc at the Σ5 (310)[001] symmetric tilt boundary of Al3Sc (L12), 1.89 per nm²", "note": "The clean boundary has 1.79 fΩ m² in r²SCAN. In r²SCAN and PBEsol and LAK this cell or the clean one lacks the second, refined self-consistent run, so their difference is less sure.", "r²SCAN": 0.44, "PBEsol": 0.41, "LAK": 0.46}, {"member": "P in place of Si at the (011) twin boundary of NiSi (MnP type), 3.01 per nm²", "note": "The clean boundary has 1.84 fΩ m² in r²SCAN. In r²SCAN and PBEsol and LAK this cell or the clean one lacks the second, refined self-consistent run, so their difference is less sure.", "r²SCAN": 0.02, "PBEsol": 0.02, "LAK": 0.01}, {"member": "P in place of Si at the (011) twin boundary of TiSi2 (C54), 3.53 per nm²", "note": "The clean boundary has 0.827 fΩ m² in r²SCAN. In r²SCAN the guest hardly binds to this boundary, if at all, so it wouldn't gather there. Its site lies 2.0 Å from the plane. In r²SCAN and PBEsol and LAK this cell or the clean one lacks the second, refined self-consistent run, so their difference is less sure.", "r²SCAN": 0.172, "PBEsol": 0.175, "LAK": 0.181}, {"member": "P in place of Si at the (101) twin boundary of NiSi (MnP type), 1.98 per nm²", "note": "The clean boundary has 1.67 fΩ m² in r²SCAN. Few or none of the search's random starts led straight to this form, so a lower one may well exist. In r²SCAN and PBEsol and LAK this cell or the clean one lacks the second, refined self-consistent run, so their difference is less sure.", "r²SCAN": -0.07, "PBEsol": -0.06, "LAK": -0.09}, {"member": "P in place of Si at the (101) twin boundary of TiSi2 (C54), 2.49 per nm²", "note": "The clean boundary has 0.982 fΩ m² in r²SCAN. In r²SCAN the guest hardly binds to this boundary, if at all, so it wouldn't gather there. Its site lies 0.0 Å from the plane. In r²SCAN and PBEsol and LAK this cell or the clean one lacks the second, refined self-consistent run, so their difference is less sure.", "r²SCAN": 0.199, "PBEsol": 0.2, "LAK": 0.203}, {"member": "P in place of Si at the (110) twin boundary of NiSi (MnP type), 2.94 per nm²", "note": "The clean boundary has 1.17 fΩ m² in r²SCAN. In r²SCAN and PBEsol and LAK this cell or the clean one lacks the second, refined self-consistent run, so their difference is less sure.", "r²SCAN": 0.06, "PBEsol": 0.04, "LAK": 0.08}, {"member": "P in place of Si at the (111) twin boundary of NiSi (MnP type), 2.63 per nm²", "note": "The clean boundary has 1.55 fΩ m² in r²SCAN. In r²SCAN and PBEsol and LAK this cell or the clean one lacks the second, refined self-consistent run, so their difference is less sure.", "r²SCAN": 0.01, "PBEsol": 0.04, "LAK": -0.01}, {"member": "P in place of Si at the (112)[1-10] symmetric tilt boundary of MoSi2 (C11b), 1.22 per nm²", "note": "The clean boundary has 14.8 fΩ m² in r²SCAN. In r²SCAN and PBEsol and LAK this cell or the clean one lacks the second, refined self-consistent run, so their difference is less sure. That matters more in this crystal. In the transmission's longer slab r²SCAN leaves a force of 0.10 eV/Å on a relaxed atom. In r²SCAN, PBEsol and LAK: a crystal has few channels. ", "r²SCAN": -3.7, "PBEsol": -3.7, "LAK": -3.4}, {"member": "P in place of Si at the (113) twin boundary of TiSi2 (C54), 2.79 per nm²", "note": "The clean boundary has 1.67 fΩ m² in r²SCAN. In r²SCAN and PBEsol and LAK this cell or the clean one lacks the second, refined self-consistent run, so their difference is less sure.", "r²SCAN": 0.28, "PBEsol": 0.31, "LAK": 0.28}, {"member": "P in place of Si at the (131) twin boundary of TiSi2 (C54), 2.74 per nm²", "note": "The clean boundary has 1.94 fΩ m² in r²SCAN. In r²SCAN and PBEsol and LAK this cell or the clean one lacks the second, refined self-consistent run, so their difference is less sure.", "r²SCAN": -0.05, "PBEsol": -0.06, "LAK": -0.03}, {"member": "P in place of Si at the Σ11 (113)[1-10] symmetric tilt boundary of CoSi2 (fluorite), 2.13 per nm²", "note": "The clean boundary has 1.99 fΩ m² in r²SCAN. In r²SCAN and PBEsol and LAK this cell or the clean one lacks the second, refined self-consistent run, so their difference is less sure.", "r²SCAN": 0.38, "PBEsol": 0.34, "LAK": 0.42}, {"member": "P in place of Si at the Σ3 (112)[1-10] symmetric tilt boundary of CoSi2 (fluorite), 2.89 per nm²", "note": "The clean boundary has 1.71 fΩ m² in r²SCAN. In r²SCAN the guest hardly binds to this boundary, if at all, so it wouldn't gather there. Its site lies 1.2 Å from the plane. In r²SCAN and PBEsol and LAK this cell or the clean one lacks the second, refined self-consistent run, so their difference is less sure.", "r²SCAN": 0.21, "PBEsol": 0.19, "LAK": 0.24}, {"member": "P in place of Si at the Σ5 (310)[001] symmetric tilt boundary of CoSi2 (fluorite), 1.12 per nm²", "note": "The clean boundary has 2.35 fΩ m² in r²SCAN. Few or none of the search's random starts led straight to this form, so a lower one may well exist. In r²SCAN and PBEsol and LAK this cell or the clean one lacks the second, refined self-consistent run, so their difference is less sure.", "r²SCAN": 0.1, "PBEsol": 0.08, "LAK": 0.12}, {"member": "P in place of Si at the Σ9 (221)[1-10] symmetric tilt boundary of CoSi2 (fluorite), 2.36 per nm²", "note": "The clean boundary has 1.98 fΩ m² in r²SCAN. In r²SCAN and PBEsol and LAK this cell or the clean one lacks the second, refined self-consistent run, so their difference is less sure.", "r²SCAN": -0.11, "PBEsol": -0.1, "LAK": -0.13}, {"member": "P in place of Ti at the (011) twin boundary of TiSi2 (C54), 3.53 per nm²", "note": "The clean boundary has 0.827 fΩ m² in r²SCAN. In r²SCAN and PBEsol and LAK this cell or the clean one lacks the second, refined self-consistent run, so their difference is less sure.", "r²SCAN": 1.21, "PBEsol": 1.23, "LAK": 1.22}, {"member": "P in place of Ti at the (101) twin boundary of TiSi2 (C54), 2.49 per nm²", "note": "The clean boundary has 0.982 fΩ m² in r²SCAN. From its start at the searched site the grains slid by 0.1 Å, and neighbours' distances changed by up to 1.2 Å. So the boundary has changed its form, and the added resistance includes that. In r²SCAN and PBEsol and LAK this cell or the clean one lacks the second, refined self-consistent run, so their difference is less sure.", "r²SCAN": 0.172, "PBEsol": 0.174, "LAK": 0.178}, {"member": "P in place of Ti at the (113) twin boundary of TiSi2 (C54), 2.79 per nm²", "note": "The clean boundary has 1.67 fΩ m² in r²SCAN. In r²SCAN and PBEsol and LAK this cell or the clean one lacks the second, refined self-consistent run, so their difference is less sure.", "r²SCAN": 0.73, "PBEsol": 0.73, "LAK": 0.72}, {"member": "P in place of Ti at the (131) twin boundary of TiSi2 (C54), 2.74 per nm²", "note": "The clean boundary has 1.94 fΩ m² in r²SCAN. In r²SCAN and PBEsol and LAK this cell or the clean one lacks the second, refined self-consistent run, so their difference is less sure.", "r²SCAN": -0.17, "PBEsol": -0.16, "LAK": -0.16}], "agreement": {"margin": 0.004, "all methods": {"on_each_member's_sign": {"agree": 122, "disagree": 3, "too_close_to_tell": 7}, "on_each_pair's_order": {"agree": 8121, "disagree": 309, "too_close_to_tell": 216}}, "PBEsol against r²SCAN": {"on_each_member's_sign": {"agree": 128, "disagree": 1, "too_close_to_tell": 3}, "on_each_pair's_order": {"agree": 8315, "disagree": 126, "too_close_to_tell": 205}, "mean_difference": -0.0209, "mean_absolute_difference_as_percent_of_the_mean_size": 7.7, "mean_absolute_difference_in_changes_between_members_as_percent_of_their_mean_size": 8.8}, "LAK against r²SCAN": {"on_each_member's_sign": {"agree": 126, "disagree": 1, "too_close_to_tell": 5}, "on_each_pair's_order": {"agree": 8343, "disagree": 128, "too_close_to_tell": 175}, "mean_difference": 0.0293, "mean_absolute_difference_as_percent_of_the_mean_size": 10.2, "mean_absolute_difference_in_changes_between_members_as_percent_of_their_mean_size": 12.1}, "PBEsol+SOC against r²SCAN": {"on_each_member's_sign": {"agree": 14, "disagree": 1}, "on_each_pair's_order": {"agree": 95, "disagree": 7, "too_close_to_tell": 3}, "mean_difference": -0.016, "mean_absolute_difference_as_percent_of_the_mean_size": 20.0, "mean_absolute_difference_in_changes_between_members_as_percent_of_their_mean_size": 25.2}}}, {"quantity": "the added resistance, in % of the clean boundary's", "methods_and_checks": [{"for": ["P at the Σ11 (113)[1-10] symmetric tilt boundary of Cu (fcc), 3.14 per nm²", "P at the Σ11 (332)[1-10] symmetric tilt boundary of Cu (fcc), 3.34 per nm²", "P at the Σ13 (320)[001] symmetric tilt boundary of Cu (fcc), 4.34 per nm²", "P at the Σ13 (431)[-111] symmetric tilt boundary of Cu (fcc), 3.07 per nm²", "P at the Σ13 (510)[001] symmetric tilt boundary of Cu (fcc), 3.07 per nm²", "P at the Σ17 (410)[001] symmetric tilt boundary of Cu (fcc), 3.79 per nm²", "P at the Σ19 (331)[1-10] symmetric tilt boundary of Cu (fcc), 3.59 per nm²", "P at the Σ27 (115)[1-10] symmetric tilt boundary of Cu (fcc), 3.01 per nm²", "P at the Σ3 (111)[1-10] symmetric tilt boundary of Cu (fcc), 3.01 per nm²", "P at the Σ3 (112)[1-10] symmetric tilt boundary of Cu (fcc), 3.19 per nm²", "P at the Σ5 (001) twist boundary of Cu (fcc), 3.13 per nm²", "P at the Σ5 (210)[001] symmetric tilt boundary of Cu (fcc), 3.5 per nm²", "P at the Σ5 (310)[001] symmetric tilt boundary of Cu (fcc), 2.47 per nm²", "P at the Σ7 (321)[-111] symmetric tilt boundary of Cu (fcc), 4.18 per nm²", "P at the Σ9 (114)[1-10] symmetric tilt boundary of Cu (fcc), 3.69 per nm²", "P at the Σ9 (221)[1-10] symmetric tilt boundary of Cu (fcc), 2.61 per nm²", "P at the (10-11)[1-210] symmetric tilt boundary of Ru (hcp), 2.53 per nm²", "P at the (10-12)[1-210] symmetric tilt boundary of Ru (hcp), 2.92 per nm²", "P at the (10-13)[1-210] symmetric tilt boundary of Ru (hcp), 2.25 per nm²", "P at the (11-21)[1-100] symmetric tilt boundary of Ru (hcp), 2.39 per nm²", "P at the (11-22)[1-100] symmetric tilt boundary of Ru (hcp), 4.23 per nm²", "P at the (11-23)[1-100] symmetric tilt boundary of Ru (hcp), 3.63 per nm²", "P at the (11-24)[1-100] symmetric tilt boundary of Ru (hcp), 3.1 per nm²", "P at the (20-21)[1-210] symmetric tilt boundary of Ru (hcp), 4.18 per nm²", "P at the (21-31) twin boundary of Ru (hcp), 3.21 per nm²", "P at the Σ11 (113)[1-10] symmetric tilt boundary of Mo (bcc), 3.04 per nm²", "P at the Σ11 (113)[1-10] symmetric tilt boundary of Rh (fcc), 2.78 per nm²", "P at the Σ11 (332)[1-10] symmetric tilt boundary of Mo (bcc), 4.3 per nm²", "P at the Σ13 (431)[-111] symmetric tilt boundary of Mo (bcc), 3.95 per nm²", "P at the Σ13 (510)[001] symmetric tilt boundary of Mo (bcc), 3.95 per nm²", "P at the Σ17 (530)[001] symmetric tilt boundary of Mo (bcc), 3.46 per nm²", "P at the Σ19 (116)[1-10] symmetric tilt boundary of Mo (bcc), 3.27 per nm²", "P at the Σ3 (110) twist boundary of Mo (bcc), 2.37 per nm²", "P at the Σ3 (111)[1-10] symmetric tilt boundary of Mo (bcc), 2.91 per nm²", "P at the Σ3 (111)[1-10] symmetric tilt boundary of Rh (fcc), 3.2 per nm²", "P at the Σ3 (112)[1-10] symmetric tilt boundary of Mo (bcc), 2.74 per nm²", "P at the Σ3 (112)[1-10] symmetric tilt boundary of Rh (fcc), 2.83 per nm²", "P at the Σ5 (001) twist boundary of Mo (bcc), 2.01 per nm²", "P at the Σ5 (001) twist boundary of Rh (fcc), 2.77 per nm²", "P at the Σ5 (210)[001] symmetric tilt boundary of Mo (bcc), 1.13 per nm²", "P at the Σ5 (210)[001] symmetric tilt boundary of Rh (fcc), 3.1 per nm²", "P at the Σ5 (310)[001] symmetric tilt boundary of Mo (bcc), 3.19 per nm²", "P at the Σ5 (310)[001] symmetric tilt boundary of Rh (fcc), 4.38 per nm²", "P at the Σ7 (0001) twist boundary of Ru (hcp), 2.26 per nm²", "P at the Σ7 (21-30)[0001] symmetric tilt boundary of Ru (hcp), 3.28 per nm²", "P at the Σ7 (321)[-111] symmetric tilt boundary of Mo (bcc), 2.69 per nm²", "P at the Σ7 (321)[-111] symmetric tilt boundary of Rh (fcc), 3.7 per nm²", "P at the Σ9 (114)[1-10] symmetric tilt boundary of Mo (bcc), 2.37 per nm²", "P at the Σ9 (114)[1-10] symmetric tilt boundary of Rh (fcc), 3.26 per nm²", "P at the Σ9 (221)[1-10] symmetric tilt boundary of Mo (bcc), 3.36 per nm²", "P at the Σ9 (221)[1-10] symmetric tilt boundary of Rh (fcc), 2.31 per nm²", "P in place of Al at the (101)[010] symmetric tilt boundary of CuAl2 (θ phase), 4.34 per nm²", "P in place of Al at the (112)[1-10] symmetric tilt boundary of CuAl2 (θ phase), 1.21 per nm²", "P in place of Al at the (211) twin boundary of CuAl2 (θ phase), 2.71 per nm²", "P in place of Al at the Σ11 (113)[1-10] symmetric tilt boundary of Al3Sc (L12), 1.81 per nm²", "P in place of Al at the Σ3 (111)[1-10] symmetric tilt boundary of NiAl (CsCl type), 3.52 per nm²", "P in place of Al at the Σ3 (111)[1-10] symmetric tilt boundary of RuAl (CsCl type), 3.24 per nm²", "P in place of Al at the Σ3 (112)[1-10] symmetric tilt boundary of Al3Sc (L12), 1.22 per nm²", "P in place of Al at the Σ3 (112)[1-10] symmetric tilt boundary of NiAl (CsCl type), 2.49 per nm²", "P in place of Al at the Σ3 (112)[1-10] symmetric tilt boundary of RuAl (CsCl type), 2.29 per nm²", "P in place of Al at the Σ5 (210)[001] symmetric tilt boundary of Al3Sc (L12), 2.68 per nm²", "P in place of Al at the Σ5 (210)[001] symmetric tilt boundary of NiAl (CsCl type), 2.73 per nm²", "P in place of Al at the Σ5 (210)[001] symmetric tilt boundary of RuAl (CsCl type), 2.51 per nm²", "P in place of Al at the Σ5 (310)[001] symmetric tilt boundary of Al3Sc (L12), 1.89 per nm²", "P in place of Al at the Σ5 (310)[001] symmetric tilt boundary of CuAl2 (θ phase), 2.2 per nm²", "P in place of Al at the Σ5 (310)[001] symmetric tilt boundary of NiAl (CsCl type), 3.86 per nm²", "P in place of Al at the Σ5 (310)[001] symmetric tilt boundary of RuAl (CsCl type), 3.55 per nm²", "P in place of Al at the Σ7 (321)[-111] symmetric tilt boundary of NiAl (CsCl type), 3.26 per nm²", "P in place of Al at the Σ7 (321)[-111] symmetric tilt boundary of RuAl (CsCl type), 3.0 per nm²", "P in place of Al at the Σ9 (221)[1-10] symmetric tilt boundary of NiAl (CsCl type), 4.06 per nm²", "P in place of Al at the Σ9 (221)[1-10] symmetric tilt boundary of RuAl (CsCl type), 3.75 per nm²", "P in place of Co at the Σ11 (113)[1-10] symmetric tilt boundary of CoSi2 (fluorite), 2.13 per nm²", "P in place of Co at the Σ3 (112)[1-10] symmetric tilt boundary of CoSi2 (fluorite), 2.89 per nm²", "P in place of Co at the Σ5 (310)[001] symmetric tilt boundary of CoSi2 (fluorite), 1.12 per nm²", "P in place of Co at the Σ9 (221)[1-10] symmetric tilt boundary of CoSi2 (fluorite), 2.36 per nm²", "P in place of Cu at the (101)[010] symmetric tilt boundary of CuAl2 (θ phase), 4.34 per nm²", "P in place of Cu at the (112)[1-10] symmetric tilt boundary of CuAl2 (θ phase), 1.21 per nm²", "P in place of Cu at the (211) twin boundary of CuAl2 (θ phase), 2.71 per nm²", "P in place of Cu at the Σ5 (310)[001] symmetric tilt boundary of CuAl2 (θ phase), 2.2 per nm²", "P in place of Mo at the (112)[1-10] symmetric tilt boundary of MoSi2 (C11b), 2.44 per nm²", "P in place of Ni at the (011) twin boundary of NiSi (MnP type), 3.01 per nm²", "P in place of Ni at the (101) twin boundary of NiSi (MnP type), 1.98 per nm²", "P in place of Ni at the (110) twin boundary of NiSi (MnP type), 2.94 per nm²", "P in place of Ni at the (111) twin boundary of NiSi (MnP type), 2.63 per nm²", "P in place of Ni at the Σ3 (111)[1-10] symmetric tilt boundary of NiAl (CsCl type), 3.52 per nm²", "P in place of Ni at the Σ3 (112)[1-10] symmetric tilt boundary of NiAl (CsCl type), 2.49 per nm²", "P in place of Ni at the Σ5 (210)[001] symmetric tilt boundary of NiAl (CsCl type), 2.73 per nm²", "P in place of Ni at the Σ5 (310)[001] symmetric tilt boundary of NiAl (CsCl type), 3.86 per nm²", "P in place of Ni at the Σ7 (321)[-111] symmetric tilt boundary of NiAl (CsCl type), 3.26 per nm²", "P in place of Ni at the Σ9 (221)[1-10] symmetric tilt boundary of NiAl (CsCl type), 4.06 per nm²", "P in place of Ru at the Σ3 (111)[1-10] symmetric tilt boundary of RuAl (CsCl type), 3.24 per nm²", "P in place of Ru at the Σ3 (112)[1-10] symmetric tilt boundary of RuAl (CsCl type), 2.29 per nm²", "P in place of Ru at the Σ5 (210)[001] symmetric tilt boundary of RuAl (CsCl type), 2.51 per nm²", "P in place of Ru at the Σ5 (310)[001] symmetric tilt boundary of RuAl (CsCl type), 3.55 per nm²", "P in place of Ru at the Σ7 (321)[-111] symmetric tilt boundary of RuAl (CsCl type), 3.0 per nm²", "P in place of Ru at the Σ9 (221)[1-10] symmetric tilt boundary of RuAl (CsCl type), 3.75 per nm²", "P in place of Sc at the Σ11 (113)[1-10] symmetric tilt boundary of Al3Sc (L12), 1.81 per nm²", "P in place of Sc at the Σ3 (112)[1-10] symmetric tilt boundary of Al3Sc (L12), 1.22 per nm²", "P in place of Sc at the Σ5 (210)[001] symmetric tilt boundary of Al3Sc (L12), 2.68 per nm²", "P in place of Sc at the Σ5 (310)[001] symmetric tilt boundary of Al3Sc (L12), 1.89 per nm²", "P in place of Si at the (011) twin boundary of NiSi (MnP type), 3.01 per nm²", "P in place of Si at the (011) twin boundary of TiSi2 (C54), 3.53 per nm²", "P in place of Si at the (101) twin boundary of NiSi (MnP type), 1.98 per nm²", "P in place of Si at the (101) twin boundary of TiSi2 (C54), 2.49 per nm²", "P in place of Si at the (110) twin boundary of NiSi (MnP type), 2.94 per nm²", "P in place of Si at the (111) twin boundary of NiSi (MnP type), 2.63 per nm²", "P in place of Si at the (112)[1-10] symmetric tilt boundary of MoSi2 (C11b), 1.22 per nm²", "P in place of Si at the (113) twin boundary of TiSi2 (C54), 2.79 per nm²", "P in place of Si at the (131) twin boundary of TiSi2 (C54), 2.74 per nm²", "P in place of Si at the Σ11 (113)[1-10] symmetric tilt boundary of CoSi2 (fluorite), 2.13 per nm²", "P in place of Si at the Σ3 (112)[1-10] symmetric tilt boundary of CoSi2 (fluorite), 2.89 per nm²", "P in place of Si at the Σ5 (310)[001] symmetric tilt boundary of CoSi2 (fluorite), 1.12 per nm²", "P in place of Si at the Σ9 (221)[1-10] symmetric tilt boundary of CoSi2 (fluorite), 2.36 per nm²", "P in place of Ti at the (011) twin boundary of TiSi2 (C54), 3.53 per nm²", "P in place of Ti at the (101) twin boundary of TiSi2 (C54), 2.49 per nm²", "P in place of Ti at the (113) twin boundary of TiSi2 (C54), 2.79 per nm²", "P in place of Ti at the (131) twin boundary of TiSi2 (C54), 2.74 per nm²"], "about": "Landauer transmission from plane-wave DFT, in r²SCAN, PBEsol and LAK (the meta-GGA of Lebeda, Aschebrock and Kümmel), across one flat, ordered boundary that r²SCAN relaxed from potentials' proposals. The resistance leaves out the perfect crystals' ballistic one. We found no usable measurement of what a known amount of an impurity adds to a boundary's resistance. On elemental metals' clean boundaries this method missed its lab check, as in earlier studies, since real polycrystals resisted up to several times as much. The guests are an ordered array, relaxed from the lowest site that a dilute search found."}, {"for": ["P at the Σ11 (113)[1-10] symmetric tilt boundary of Ir (fcc), 2.72 per nm²", "P at the Σ3 (111)[1-10] symmetric tilt boundary of Ir (fcc), 3.12 per nm²", "P at the Σ3 (111)[1-10] symmetric tilt boundary of W (bcc), 2.87 per nm²", "P at the Σ3 (112)[1-10] symmetric tilt boundary of Ir (fcc), 2.76 per nm²", "P at the Σ3 (112)[1-10] symmetric tilt boundary of W (bcc), 2.71 per nm²", "P at the Σ5 (001) twist boundary of Ir (fcc), 2.71 per nm²", "P at the Σ5 (210)[001] symmetric tilt boundary of Ir (fcc), 3.03 per nm²", "P at the Σ5 (210)[001] symmetric tilt boundary of W (bcc), 1.11 per nm²", "P at the Σ5 (310)[001] symmetric tilt boundary of Ir (fcc), 1.07 per nm²", "P at the Σ5 (310)[001] symmetric tilt boundary of W (bcc), 3.15 per nm²", "P at the Σ7 (321)[-111] symmetric tilt boundary of Ir (fcc), 3.62 per nm²", "P at the Σ7 (321)[-111] symmetric tilt boundary of W (bcc), 2.66 per nm²", "P at the Σ9 (114)[1-10] symmetric tilt boundary of Ir (fcc), 3.19 per nm²", "P at the Σ9 (114)[1-10] symmetric tilt boundary of W (bcc), 2.35 per nm²", "P at the Σ9 (221)[1-10] symmetric tilt boundary of Ir (fcc), 2.25 per nm²"], "about": "Landauer transmission from plane-wave DFT, in r²SCAN, PBEsol, LAK (the meta-GGA of Lebeda, Aschebrock and Kümmel) and PBEsol+SOC (with spin–orbit coupling), across one flat, ordered boundary that r²SCAN relaxed from potentials' proposals. The resistance leaves out the perfect crystals' ballistic one. We found no usable measurement of what a known amount of an impurity adds to a boundary's resistance. On elemental metals' clean boundaries this method missed its lab check, as in earlier studies, since real polycrystals resisted up to several times as much. The guests are an ordered array, relaxed from the lowest site that a dilute search found."}], "members": [{"member": "P at the Σ11 (113)[1-10] symmetric tilt boundary of Cu (fcc), 3.14 per nm²", "note": "The clean boundary has 0.065 fΩ m² in r²SCAN. In r²SCAN and PBEsol and LAK this cell or the clean one lacks the second, refined self-consistent run, so their difference is less sure.", "r²SCAN": 421.0, "PBEsol": 392.0, "LAK": 437.0}, {"member": "P at the Σ11 (332)[1-10] symmetric tilt boundary of Cu (fcc), 3.34 per nm²", "note": "The clean boundary has 0.183 fΩ m² in r²SCAN. In r²SCAN and PBEsol and LAK this cell or the clean one lacks the second, refined self-consistent run, so their difference is less sure.", "r²SCAN": 105.0, "PBEsol": 96.0, "LAK": 113.0}, {"member": "P at the Σ13 (320)[001] symmetric tilt boundary of Cu (fcc), 4.34 per nm²", "note": "The clean boundary has 0.117 fΩ m² in r²SCAN. From its start at the searched site the grains slid by 0.4 Å, and neighbours' distances changed by up to 0.2 Å. So the boundary has changed its form, and the added resistance includes that. In r²SCAN and PBEsol and LAK this cell or the clean one lacks the second, refined self-consistent run, so their difference is less sure.", "r²SCAN": 352.0, "PBEsol": 341.0, "LAK": 367.0}, {"member": "P at the Σ13 (431)[-111] symmetric tilt boundary of Cu (fcc), 3.07 per nm²", "note": "The clean boundary has 0.141 fΩ m² in r²SCAN. In r²SCAN and PBEsol and LAK this cell or the clean one lacks the second, refined self-consistent run, so their difference is less sure.", "r²SCAN": 221.0, "PBEsol": 211.0, "LAK": 224.0}, {"member": "P at the Σ13 (510)[001] symmetric tilt boundary of Cu (fcc), 3.07 per nm²", "note": "The clean boundary has 0.112 fΩ m² in r²SCAN. In r²SCAN and PBEsol and LAK this cell or the clean one lacks the second, refined self-consistent run, so their difference is less sure.", "r²SCAN": 213.0, "PBEsol": 202.0, "LAK": 219.0}, {"member": "P at the Σ17 (410)[001] symmetric tilt boundary of Cu (fcc), 3.79 per nm²", "note": "The clean boundary has 0.129 fΩ m² in r²SCAN. In r²SCAN and PBEsol and LAK this cell or the clean one lacks the second, refined self-consistent run, so their difference is less sure.", "r²SCAN": 240.0, "PBEsol": 227.0, "LAK": 248.0}, {"member": "P at the Σ19 (331)[1-10] symmetric tilt boundary of Cu (fcc), 3.59 per nm²", "note": "The clean boundary has 0.255 fΩ m² in r²SCAN. In r²SCAN and PBEsol and LAK this cell or the clean one lacks the second, refined self-consistent run, so their difference is less sure.", "r²SCAN": 77.0, "PBEsol": 70.0, "LAK": 81.0}, {"member": "P at the Σ27 (115)[1-10] symmetric tilt boundary of Cu (fcc), 3.01 per nm²", "note": "The clean boundary has 0.121 fΩ m² in r²SCAN. The bicrystal in which it was searched was distorted even in its grains' middles, so thicker grains may have another form. In r²SCAN and PBEsol and LAK this cell or the clean one lacks the second, refined self-consistent run, so their difference is less sure. An atom moved by 0.5 Å in the last relaxation, so this form differs from the bicrystal's.", "r²SCAN": 194.0, "PBEsol": 182.0, "LAK": 204.0}, {"member": "P at the Σ3 (111)[1-10] symmetric tilt boundary of Cu (fcc), 3.01 per nm²", "note": "The clean boundary has 0.0251 fΩ m² in r²SCAN. In r²SCAN the guest hardly binds to this boundary, if at all, so it wouldn't gather there. Its site lies 0.0 Å from the plane. In r²SCAN and PBEsol and LAK this cell or the clean one lacks the second, refined self-consistent run, so their difference is less sure.", "r²SCAN": 848.0, "PBEsol": 743.0, "LAK": 894.0}, {"member": "P at the Σ3 (112)[1-10] symmetric tilt boundary of Cu (fcc), 3.19 per nm²", "note": "The clean boundary has 0.105 fΩ m² in r²SCAN. In r²SCAN and PBEsol and LAK this cell or the clean one lacks the second, refined self-consistent run, so their difference is less sure.", "r²SCAN": 248.0, "PBEsol": 236.0, "LAK": 255.0}, {"member": "P at the Σ5 (001) twist boundary of Cu (fcc), 3.13 per nm²", "note": "The clean boundary has 0.158 fΩ m² in r²SCAN. From its start at the searched site the grains slid by 0.8 Å, and neighbours' distances changed by up to 0.6 Å. So the boundary has changed its form, and the added resistance includes that. In r²SCAN and PBEsol and LAK this cell or the clean one lacks the second, refined self-consistent run, so their difference is less sure.", "r²SCAN": 240.0, "PBEsol": 218.0, "LAK": 265.0}, {"member": "P at the Σ5 (210)[001] symmetric tilt boundary of Cu (fcc), 3.5 per nm²", "note": "The clean boundary has 0.141 fΩ m² in r²SCAN. From its start at the searched site the grains slid by 0.9 Å, and neighbours' distances changed by up to 0.7 Å. So the boundary has changed its form, and the added resistance includes that. In r²SCAN and PBEsol and LAK this cell or the clean one lacks the second, refined self-consistent run, so their difference is less sure.", "r²SCAN": 284.0, "PBEsol": 277.0, "LAK": 293.0}, {"member": "P at the Σ5 (310)[001] symmetric tilt boundary of Cu (fcc), 2.47 per nm²", "note": "The clean boundary has 0.153 fΩ m² in r²SCAN. In r²SCAN and PBEsol and LAK this cell or the clean one lacks the second, refined self-consistent run, so their difference is less sure.", "r²SCAN": 125.0, "PBEsol": 117.0, "LAK": 132.0}, {"member": "P at the Σ7 (321)[-111] symmetric tilt boundary of Cu (fcc), 4.18 per nm²", "note": "The clean boundary has 0.157 fΩ m² in r²SCAN. In r²SCAN and PBEsol and LAK this cell or the clean one lacks the second, refined self-consistent run, so their difference is less sure.", "r²SCAN": 233.0, "PBEsol": 220.0, "LAK": 241.0}, {"member": "P at the Σ9 (114)[1-10] symmetric tilt boundary of Cu (fcc), 3.69 per nm²", "note": "The clean boundary has 0.118 fΩ m² in r²SCAN. Few or none of the search's random starts led straight to this form, so a lower one may well exist. In r²SCAN and PBEsol and LAK this cell or the clean one lacks the second, refined self-consistent run, so their difference is less sure.", "r²SCAN": 226.0, "PBEsol": 211.0, "LAK": 235.0}, {"member": "P at the Σ9 (221)[1-10] symmetric tilt boundary of Cu (fcc), 2.61 per nm²", "note": "The clean boundary has 0.25 fΩ m² in r²SCAN. In r²SCAN and PBEsol and LAK this cell or the clean one lacks the second, refined self-consistent run, so their difference is less sure.", "r²SCAN": 63.0, "PBEsol": 57.0, "LAK": 70.0}, {"member": "P at the (10-11)[1-210] symmetric tilt boundary of Ru (hcp), 2.53 per nm²", "note": "The clean boundary has 0.284 fΩ m² in r²SCAN. In r²SCAN and PBEsol and LAK this cell or the clean one lacks the second, refined self-consistent run, so their difference is less sure.", "r²SCAN": 89.0, "PBEsol": 91.0, "LAK": 87.0}, {"member": "P at the (10-12)[1-210] symmetric tilt boundary of Ru (hcp), 2.92 per nm²", "note": "The clean boundary has 0.544 fΩ m² in r²SCAN. In r²SCAN and PBEsol and LAK this cell or the clean one lacks the second, refined self-consistent run, so their difference is less sure. In the transmission's longer slab r²SCAN leaves a force of 0.13 eV/Å on a relaxed atom.", "r²SCAN": 1.0, "PBEsol": 1.0, "LAK": 1.0}, {"member": "P at the (10-13)[1-210] symmetric tilt boundary of Ru (hcp), 2.25 per nm²", "note": "The clean boundary has 0.319 fΩ m² in r²SCAN. In r²SCAN and PBEsol and LAK this cell or the clean one lacks the second, refined self-consistent run, so their difference is less sure. In the transmission's longer slab r²SCAN leaves a force of 0.16 eV/Å on a relaxed atom.", "r²SCAN": 44.0, "PBEsol": 43.0, "LAK": 45.0}, {"member": "P at the (11-21)[1-100] symmetric tilt boundary of Ru (hcp), 2.39 per nm²", "note": "The clean boundary has 0.396 fΩ m² in r²SCAN. In r²SCAN and PBEsol and LAK this cell or the clean one lacks the second, refined self-consistent run, so their difference is less sure.", "r²SCAN": 55.0, "PBEsol": 55.0, "LAK": 54.0}, {"member": "P at the (11-22)[1-100] symmetric tilt boundary of Ru (hcp), 4.23 per nm²", "note": "The clean boundary has 0.392 fΩ m² in r²SCAN. In r²SCAN and PBEsol and LAK this cell or the clean one lacks the second, refined self-consistent run, so their difference is less sure.", "r²SCAN": 87.0, "PBEsol": 87.0, "LAK": 87.0}, {"member": "P at the (11-23)[1-100] symmetric tilt boundary of Ru (hcp), 3.63 per nm²", "note": "The clean boundary has 0.649 fΩ m² in r²SCAN. From its start at the searched site the grains slid by 0.7 Å, and neighbours' distances changed by up to 0.5 Å. So the boundary has changed its form, and the added resistance includes that. In r²SCAN and PBEsol and LAK this cell or the clean one lacks the second, refined self-consistent run, so their difference is less sure. In the transmission's longer slab r²SCAN leaves a force of 0.12 eV/Å on a relaxed atom.", "r²SCAN": 32.0, "PBEsol": 33.0, "LAK": 32.0}, {"member": "P at the (11-24)[1-100] symmetric tilt boundary of Ru (hcp), 3.1 per nm²", "note": "The clean boundary has 0.743 fΩ m² in r²SCAN. In r²SCAN and PBEsol and LAK this cell or the clean one lacks the second, refined self-consistent run, so their difference is less sure. In the transmission's longer slab r²SCAN leaves a force of 0.18 eV/Å on a relaxed atom.", "r²SCAN": -14.0, "PBEsol": -14.0, "LAK": -13.0}, {"member": "P at the (20-21)[1-210] symmetric tilt boundary of Ru (hcp), 4.18 per nm²", "note": "The clean boundary has 0.466 fΩ m² in r²SCAN. In r²SCAN and PBEsol and LAK this cell or the clean one lacks the second, refined self-consistent run, so their difference is less sure. In the transmission's longer slab r²SCAN leaves a force of 0.16 eV/Å on a relaxed atom.", "r²SCAN": 49.0, "PBEsol": 48.0, "LAK": 50.0}, {"member": "P at the (21-31) twin boundary of Ru (hcp), 3.21 per nm²", "note": "The clean boundary has 0.767 fΩ m² in r²SCAN. In r²SCAN and PBEsol and LAK this cell or the clean one lacks the second, refined self-consistent run, so their difference is less sure.", "r²SCAN": -4.0, "PBEsol": -3.0, "LAK": -4.0}, {"member": "P at the Σ11 (113)[1-10] symmetric tilt boundary of Ir (fcc), 2.72 per nm²", "note": "The clean boundary has 0.284 fΩ m² in r²SCAN. From its start at the searched site the grains slid by 0.0 Å, and neighbours' distances changed by up to 0.7 Å. So the boundary has changed its form, and the added resistance includes that. In r²SCAN and PBEsol and LAK and PBEsol+SOC this cell or the clean one lacks the second, refined self-consistent run, so their difference is less sure.", "r²SCAN": 66.0, "PBEsol": 66.0, "LAK": 65.0, "PBEsol+SOC": 55.0}, {"member": "P at the Σ11 (113)[1-10] symmetric tilt boundary of Mo (bcc), 3.04 per nm²", "note": "The clean boundary has 0.858 fΩ m² in r²SCAN. In r²SCAN and PBEsol and LAK this cell or the clean one lacks the second, refined self-consistent run, so their difference is less sure. In the transmission's longer slab r²SCAN leaves a force of 0.16 eV/Å on a relaxed atom.", "r²SCAN": 30.0, "PBEsol": 28.0, "LAK": 32.0}, {"member": "P at the Σ11 (113)[1-10] symmetric tilt boundary of Rh (fcc), 2.78 per nm²", "note": "The clean boundary has 0.194 fΩ m² in r²SCAN. In r²SCAN and PBEsol and LAK this cell or the clean one lacks the second, refined self-consistent run, so their difference is less sure.", "r²SCAN": 48.0, "PBEsol": 45.0, "LAK": 53.0}, {"member": "P at the Σ11 (332)[1-10] symmetric tilt boundary of Mo (bcc), 4.3 per nm²", "note": "The clean boundary has 0.914 fΩ m² in r²SCAN. From its start at the searched site the grains slid by 0.1 Å, and neighbours' distances changed by up to 0.8 Å. So the boundary has changed its form, and the added resistance includes that. In r²SCAN and PBEsol and LAK this cell or the clean one lacks the second, refined self-consistent run, so their difference is less sure. In the transmission's longer slab r²SCAN leaves a force of 0.14 eV/Å on a relaxed atom.", "r²SCAN": 37.0, "PBEsol": 34.0, "LAK": 39.0}, {"member": "P at the Σ13 (431)[-111] symmetric tilt boundary of Mo (bcc), 3.95 per nm²", "note": "The clean boundary has 0.811 fΩ m² in r²SCAN. From its start at the searched site the grains slid by 0.5 Å, and neighbours' distances changed by up to 1.0 Å. So the boundary has changed its form, and the added resistance includes that. In r²SCAN and PBEsol and LAK this cell or the clean one lacks the second, refined self-consistent run, so their difference is less sure. In the transmission's longer slab r²SCAN leaves a force of 0.13 eV/Å on a relaxed atom.", "r²SCAN": 19.0, "PBEsol": 19.0, "LAK": 18.0}, {"member": "P at the Σ13 (510)[001] symmetric tilt boundary of Mo (bcc), 3.95 per nm²", "note": "The clean boundary has 0.588 fΩ m² in r²SCAN. In r²SCAN and PBEsol and LAK this cell or the clean one lacks the second, refined self-consistent run, so their difference is less sure.", "r²SCAN": 55.0, "PBEsol": 55.0, "LAK": 53.0}, {"member": "P at the Σ17 (530)[001] symmetric tilt boundary of Mo (bcc), 3.46 per nm²", "note": "The clean boundary has 0.861 fΩ m² in r²SCAN. From its start at the searched site the grains slid by 0.7 Å, and neighbours' distances changed by up to 0.8 Å. So the boundary has changed its form, and the added resistance includes that. In r²SCAN and PBEsol and LAK this cell or the clean one lacks the second, refined self-consistent run, so their difference is less sure.", "r²SCAN": 10.0, "PBEsol": 9.0, "LAK": 9.0}, {"member": "P at the Σ19 (116)[1-10] symmetric tilt boundary of Mo (bcc), 3.27 per nm²", "note": "The clean boundary has 0.851 fΩ m² in r²SCAN. In r²SCAN and PBEsol and LAK this cell or the clean one lacks the second, refined self-consistent run, so their difference is less sure.", "r²SCAN": 19.0, "PBEsol": 17.0, "LAK": 21.0}, {"member": "P at the Σ3 (110) twist boundary of Mo (bcc), 2.37 per nm²", "note": "The clean boundary has 0.76 fΩ m² in r²SCAN. From its start at the searched site the grains slid by 0.4 Å, and neighbours' distances changed by up to 0.4 Å. So the boundary has changed its form, and the added resistance includes that. In r²SCAN and PBEsol and LAK this cell or the clean one lacks the second, refined self-consistent run, so their difference is less sure.", "r²SCAN": 24.0, "PBEsol": 22.0, "LAK": 25.0}, {"member": "P at the Σ3 (111)[1-10] symmetric tilt boundary of Ir (fcc), 3.12 per nm²", "note": "The clean boundary has 0.0979 fΩ m² in r²SCAN. In r²SCAN and PBEsol and LAK and PBEsol+SOC this cell or the clean one lacks the second, refined self-consistent run, so their difference is less sure.", "r²SCAN": 309.0, "PBEsol": 304.0, "LAK": 315.0, "PBEsol+SOC": 213.0}, {"member": "P at the Σ3 (111)[1-10] symmetric tilt boundary of Mo (bcc), 2.91 per nm²", "note": "The clean boundary has 0.787 fΩ m² in r²SCAN. The dilute search set a lower form aside, since the host changed in it or the guest left. In r²SCAN and PBEsol and LAK this cell or the clean one lacks the second, refined self-consistent run, so their difference is less sure.", "r²SCAN": 11.0, "PBEsol": 10.0, "LAK": 12.0}, {"member": "P at the Σ3 (111)[1-10] symmetric tilt boundary of Rh (fcc), 3.2 per nm²", "note": "The clean boundary has 0.0737 fΩ m² in r²SCAN. In r²SCAN and PBEsol and LAK this cell or the clean one lacks the second, refined self-consistent run, so their difference is less sure.", "r²SCAN": 298.0, "PBEsol": 282.0, "LAK": 331.0}, {"member": "P at the Σ3 (111)[1-10] symmetric tilt boundary of W (bcc), 2.87 per nm²", "note": "The clean boundary has 1.47 fΩ m² in r²SCAN. The methods differ by more than twofold on what the guest adds, so its size is unsettled. In r²SCAN and PBEsol and LAK and PBEsol+SOC this cell or the clean one lacks the second, refined self-consistent run, so their difference is less sure. An atom moved by 0.3 Å in the last relaxation, so this form differs from the bicrystal's.", "r²SCAN": 2.0, "PBEsol": -1.0, "LAK": 1.0, "PBEsol+SOC": 8.0}, {"member": "P at the Σ3 (112)[1-10] symmetric tilt boundary of Ir (fcc), 2.76 per nm²", "note": "The clean boundary has 0.575 fΩ m² in r²SCAN. In r²SCAN and PBEsol and LAK and PBEsol+SOC this cell or the clean one lacks the second, refined self-consistent run, so their difference is less sure.", "r²SCAN": -19.0, "PBEsol": -19.0, "LAK": -20.0, "PBEsol+SOC": -17.0}, {"member": "P at the Σ3 (112)[1-10] symmetric tilt boundary of Mo (bcc), 2.74 per nm²", "note": "The clean boundary has 0.66 fΩ m² in r²SCAN. In r²SCAN and PBEsol and LAK this cell or the clean one lacks the second, refined self-consistent run, so their difference is less sure. In the transmission's longer slab r²SCAN leaves a force of 0.12 eV/Å on a relaxed atom.", "r²SCAN": 42.0, "PBEsol": 38.0, "LAK": 47.0}, {"member": "P at the Σ3 (112)[1-10] symmetric tilt boundary of Rh (fcc), 2.83 per nm²", "note": "The clean boundary has 0.368 fΩ m² in r²SCAN. In r²SCAN and PBEsol and LAK this cell or the clean one lacks the second, refined self-consistent run, so their difference is less sure.", "r²SCAN": -4.0, "PBEsol": -6.0, "LAK": 0.0}, {"member": "P at the Σ3 (112)[1-10] symmetric tilt boundary of W (bcc), 2.71 per nm²", "note": "The clean boundary has 0.996 fΩ m² in r²SCAN. In r²SCAN and PBEsol and LAK and PBEsol+SOC this cell or the clean one lacks the second, refined self-consistent run, so their difference is less sure. In the transmission's longer slab r²SCAN leaves a force of 0.11 eV/Å on a relaxed atom.", "r²SCAN": 43.0, "PBEsol": 37.0, "LAK": 43.0, "PBEsol+SOC": 34.0}, {"member": "P at the Σ5 (001) twist boundary of Ir (fcc), 2.71 per nm²", "note": "The clean boundary has 0.604 fΩ m² in r²SCAN. From its start at the searched site the grains slid by 0.4 Å, and neighbours' distances changed by up to 0.3 Å. So the boundary has changed its form, and the added resistance includes that. In r²SCAN and PBEsol and LAK and PBEsol+SOC this cell or the clean one lacks the second, refined self-consistent run, so their difference is less sure.", "r²SCAN": 34.0, "PBEsol": 31.0, "LAK": 37.0, "PBEsol+SOC": 29.0}, {"member": "P at the Σ5 (001) twist boundary of Mo (bcc), 2.01 per nm²", "note": "The clean boundary has 1.12 fΩ m² in r²SCAN. From its start at the searched site the grains slid by 0.4 Å, and neighbours' distances changed by up to 0.3 Å. So the boundary has changed its form, and the added resistance includes that. In r²SCAN and PBEsol and LAK this cell or the clean one lacks the second, refined self-consistent run, so their difference is less sure. In the transmission's longer slab r²SCAN leaves a force of 0.12 eV/Å on a relaxed atom.", "r²SCAN": -2.0, "PBEsol": -3.0, "LAK": -2.0}, {"member": "P at the Σ5 (001) twist boundary of Rh (fcc), 2.77 per nm²", "note": "The clean boundary has 0.398 fΩ m² in r²SCAN. From its start at the searched site the grains slid by 0.8 Å, and neighbours' distances changed by up to 0.7 Å. So the boundary has changed its form, and the added resistance includes that. The methods differ by more than twofold on what the guest adds, so its size is unsettled. In r²SCAN and PBEsol and LAK this cell or the clean one lacks the second, refined self-consistent run, so their difference is less sure.", "r²SCAN": 12.0, "PBEsol": 8.0, "LAK": 17.0}, {"member": "P at the Σ5 (210)[001] symmetric tilt boundary of Ir (fcc), 3.03 per nm²", "note": "The clean boundary has 0.456 fΩ m² in r²SCAN. In r²SCAN and PBEsol and LAK and PBEsol+SOC this cell or the clean one lacks the second, refined self-consistent run, so their difference is less sure. In the transmission's longer slab r²SCAN leaves a force of 0.10 eV/Å on a relaxed atom.", "r²SCAN": 56.0, "PBEsol": 55.0, "LAK": 56.0, "PBEsol+SOC": 45.0}, {"member": "P at the Σ5 (210)[001] symmetric tilt boundary of Mo (bcc), 1.13 per nm²", "note": "The clean boundary has 0.946 fΩ m² in r²SCAN. In r²SCAN and PBEsol and LAK this cell or the clean one lacks the second, refined self-consistent run, so their difference is less sure.", "r²SCAN": 1.0, "PBEsol": 0.0, "LAK": 3.0}, {"member": "P at the Σ5 (210)[001] symmetric tilt boundary of Rh (fcc), 3.1 per nm²", "note": "The clean boundary has 0.309 fΩ m² in r²SCAN. In r²SCAN and PBEsol and LAK this cell or the clean one lacks the second, refined self-consistent run, so their difference is less sure. In the transmission's longer slab r²SCAN leaves a force of 0.11 eV/Å on a relaxed atom.", "r²SCAN": 26.0, "PBEsol": 22.0, "LAK": 29.0}, {"member": "P at the Σ5 (210)[001] symmetric tilt boundary of W (bcc), 1.11 per nm²", "note": "The clean boundary has 1.41 fΩ m² in r²SCAN. The methods differ by more than twofold on what the guest adds, so its size is unsettled. In r²SCAN and PBEsol and LAK and PBEsol+SOC this cell or the clean one lacks the second, refined self-consistent run, so their difference is less sure. In the transmission's longer slab r²SCAN leaves a force of 0.13 eV/Å on a relaxed atom.", "r²SCAN": 2.0, "PBEsol": 0.0, "LAK": 8.0, "PBEsol+SOC": -1.0}, {"member": "P at the Σ5 (310)[001] symmetric tilt boundary of Ir (fcc), 1.07 per nm²", "note": "The clean boundary has 0.789 fΩ m² in r²SCAN. In r²SCAN and PBEsol and LAK and PBEsol+SOC this cell or the clean one lacks the second, refined self-consistent run, so their difference is less sure. In the transmission's longer slab r²SCAN leaves a force of 0.11 eV/Å on a relaxed atom.", "r²SCAN": -2.0, "PBEsol": -2.0, "LAK": -1.0, "PBEsol+SOC": -5.0}, {"member": "P at the Σ5 (310)[001] symmetric tilt boundary of Mo (bcc), 3.19 per nm²", "note": "The clean boundary has 0.668 fΩ m² in r²SCAN. From its start at the searched site the grains slid by 0.7 Å, and neighbours' distances changed by up to 0.5 Å. So the boundary has changed its form, and the added resistance includes that. In r²SCAN and PBEsol and LAK this cell or the clean one lacks the second, refined self-consistent run, so their difference is less sure.", "r²SCAN": 21.0, "PBEsol": 21.0, "LAK": 23.0}, {"member": "P at the Σ5 (310)[001] symmetric tilt boundary of Rh (fcc), 4.38 per nm²", "note": "The clean boundary has 0.525 fΩ m² in r²SCAN. From its start at the searched site the grains slid by 0.8 Å, and neighbours' distances changed by up to 0.7 Å. So the boundary has changed its form, and the added resistance includes that. In r²SCAN and PBEsol and LAK this cell or the clean one lacks the second, refined self-consistent run, so their difference is less sure. In the transmission's longer slab r²SCAN leaves a force of 0.10 eV/Å on a relaxed atom.", "r²SCAN": 4.0, "PBEsol": 2.0, "LAK": 6.0}, {"member": "P at the Σ5 (310)[001] symmetric tilt boundary of W (bcc), 3.15 per nm²", "note": "The clean boundary has 1.13 fΩ m² in r²SCAN. From its start at the searched site the grains slid by 0.6 Å, and neighbours' distances changed by up to 0.2 Å. So the boundary has changed its form, and the added resistance includes that. In r²SCAN and PBEsol and LAK and PBEsol+SOC this cell or the clean one lacks the second, refined self-consistent run, so their difference is less sure.", "r²SCAN": 3.0, "PBEsol": 6.0, "LAK": 2.0, "PBEsol+SOC": 7.0}, {"member": "P at the Σ7 (0001) twist boundary of Ru (hcp), 2.26 per nm²", "note": "The clean boundary has 0.627 fΩ m² in r²SCAN. In r²SCAN and PBEsol and LAK this cell or the clean one lacks the second, refined self-consistent run, so their difference is less sure.", "r²SCAN": 3.0, "PBEsol": 3.0, "LAK": 3.0}, {"member": "P at the Σ7 (21-30)[0001] symmetric tilt boundary of Ru (hcp), 3.28 per nm²", "note": "The clean boundary has 0.576 fΩ m² in r²SCAN. From its start at the searched site the grains slid by 0.4 Å, and neighbours' distances changed by up to 0.3 Å. So the boundary has changed its form, and the added resistance includes that. In r²SCAN and PBEsol and LAK this cell or the clean one lacks the second, refined self-consistent run, so their difference is less sure.", "r²SCAN": 44.0, "PBEsol": 42.0, "LAK": 46.0}, {"member": "P at the Σ7 (321)[-111] symmetric tilt boundary of Ir (fcc), 3.62 per nm²", "note": "The clean boundary has 0.755 fΩ m² in r²SCAN. From its start at the searched site the grains slid by 0.5 Å, and neighbours' distances changed by up to 0.2 Å. So the boundary has changed its form, and the added resistance includes that. In r²SCAN and PBEsol and LAK and PBEsol+SOC this cell or the clean one lacks the second, refined self-consistent run, so their difference is less sure.", "r²SCAN": 6.0, "PBEsol": 7.0, "LAK": 3.0, "PBEsol+SOC": 8.0}, {"member": "P at the Σ7 (321)[-111] symmetric tilt boundary of Mo (bcc), 2.69 per nm²", "note": "The clean boundary has 0.767 fΩ m² in r²SCAN. From its start at the searched site the grains slid by 0.4 Å, and neighbours' distances changed by up to 0.7 Å. So the boundary has changed its form, and the added resistance includes that. In r²SCAN and PBEsol and LAK this cell or the clean one lacks the second, refined self-consistent run, so their difference is less sure. In the transmission's longer slab r²SCAN leaves a force of 0.12 eV/Å on a relaxed atom.", "r²SCAN": 37.0, "PBEsol": 33.0, "LAK": 42.0}, {"member": "P at the Σ7 (321)[-111] symmetric tilt boundary of Rh (fcc), 3.7 per nm²", "note": "The clean boundary has 0.503 fΩ m² in r²SCAN. In r²SCAN and PBEsol and LAK this cell or the clean one lacks the second, refined self-consistent run, so their difference is less sure.", "r²SCAN": -2.0, "PBEsol": -2.0, "LAK": 0.0}, {"member": "P at the Σ7 (321)[-111] symmetric tilt boundary of W (bcc), 2.66 per nm²", "note": "The clean boundary has 1.17 fΩ m² in r²SCAN. In r²SCAN and PBEsol and LAK and PBEsol+SOC this cell or the clean one lacks the second, refined self-consistent run, so their difference is less sure. In the transmission's longer slab r²SCAN leaves a force of 0.10 eV/Å on a relaxed atom.", "r²SCAN": 50.0, "PBEsol": 41.0, "LAK": 59.0, "PBEsol+SOC": 41.0}, {"member": "P at the Σ9 (114)[1-10] symmetric tilt boundary of Ir (fcc), 3.19 per nm²", "note": "The clean boundary has 0.55 fΩ m² in r²SCAN. Few or none of the search's random starts led straight to this form, so a lower one may well exist. In r²SCAN and PBEsol and LAK and PBEsol+SOC this cell or the clean one lacks the second, refined self-consistent run, so their difference is less sure.", "r²SCAN": 33.0, "PBEsol": 32.0, "LAK": 35.0, "PBEsol+SOC": 29.0}, {"member": "P at the Σ9 (114)[1-10] symmetric tilt boundary of Mo (bcc), 2.37 per nm²", "note": "The clean boundary has 0.891 fΩ m² in r²SCAN. The methods differ by more than twofold on what the guest adds, so its size is unsettled. In r²SCAN and PBEsol and LAK this cell or the clean one lacks the second, refined self-consistent run, so their difference is less sure.", "r²SCAN": -4.0, "PBEsol": -1.0, "LAK": -7.0}, {"member": "P at the Σ9 (114)[1-10] symmetric tilt boundary of Rh (fcc), 3.26 per nm²", "note": "The clean boundary has 0.41 fΩ m² in r²SCAN. From its start at the searched site the grains slid by 0.5 Å, and neighbours' distances changed by up to 0.4 Å. So the boundary has changed its form, and the added resistance includes that. In r²SCAN and PBEsol and LAK this cell or the clean one lacks the second, refined self-consistent run, so their difference is less sure.", "r²SCAN": 35.0, "PBEsol": 33.0, "LAK": 37.0}, {"member": "P at the Σ9 (114)[1-10] symmetric tilt boundary of W (bcc), 2.35 per nm²", "note": "The clean boundary has 1.32 fΩ m² in r²SCAN. The methods differ by more than twofold on what the guest adds, so its size is unsettled. In r²SCAN and PBEsol and LAK and PBEsol+SOC this cell or the clean one lacks the second, refined self-consistent run, so their difference is less sure. In the transmission's longer slab r²SCAN leaves a force of 0.10 eV/Å on a relaxed atom.", "r²SCAN": 25.0, "PBEsol": 22.0, "LAK": 24.0, "PBEsol+SOC": 12.0}, {"member": "P at the Σ9 (221)[1-10] symmetric tilt boundary of Ir (fcc), 2.25 per nm²", "note": "The clean boundary has 0.634 fΩ m² in r²SCAN. In r²SCAN and PBEsol and LAK and PBEsol+SOC this cell or the clean one lacks the second, refined self-consistent run, so their difference is less sure.", "r²SCAN": 10.0, "PBEsol": 10.0, "LAK": 10.0, "PBEsol+SOC": 6.0}, {"member": "P at the Σ9 (221)[1-10] symmetric tilt boundary of Mo (bcc), 3.36 per nm²", "note": "The clean boundary has 0.894 fΩ m² in r²SCAN. In r²SCAN and PBEsol and LAK this cell or the clean one lacks the second, refined self-consistent run, so their difference is less sure. In the transmission's longer slab r²SCAN leaves a force of 0.12 eV/Å on a relaxed atom.", "r²SCAN": 22.0, "PBEsol": 17.0, "LAK": 28.0}, {"member": "P at the Σ9 (221)[1-10] symmetric tilt boundary of Rh (fcc), 2.31 per nm²", "note": "The clean boundary has 0.404 fΩ m² in r²SCAN. In r²SCAN and PBEsol and LAK this cell or the clean one lacks the second, refined self-consistent run, so their difference is less sure.", "r²SCAN": 19.0, "PBEsol": 19.0, "LAK": 20.0}, {"member": "P in place of Al at the (101)[010] symmetric tilt boundary of CuAl2 (θ phase), 4.34 per nm²", "note": "The clean boundary has 0.669 fΩ m² in r²SCAN. In r²SCAN and PBEsol and LAK this cell or the clean one lacks the second, refined self-consistent run, so their difference is less sure.", "r²SCAN": 74.0, "PBEsol": 67.0, "LAK": 78.0}, {"member": "P in place of Al at the (112)[1-10] symmetric tilt boundary of CuAl2 (θ phase), 1.21 per nm²", "note": "The clean boundary has 0.588 fΩ m² in r²SCAN. Its disturbed atoms lie in separate layers, or spread over more than 9 Å, so it may include a fault beside the named boundary, and its values are those of the whole. Few or none of the search's random starts led straight to this form, so a lower one may well exist. In r²SCAN and PBEsol and LAK this cell or the clean one lacks the second, refined self-consistent run, so their difference is less sure.", "r²SCAN": 18.0, "PBEsol": 19.0, "LAK": 18.0}, {"member": "P in place of Al at the (211) twin boundary of CuAl2 (θ phase), 2.71 per nm²", "note": "The clean boundary has 0.914 fΩ m² in r²SCAN. Its disturbed atoms lie in separate layers, or spread over more than 9 Å, so it may include a fault beside the named boundary, and its values are those of the whole. In r²SCAN and PBEsol and LAK this cell or the clean one lacks the second, refined self-consistent run, so their difference is less sure.", "r²SCAN": 27.0, "PBEsol": 27.0, "LAK": 26.0}, {"member": "P in place of Al at the Σ11 (113)[1-10] symmetric tilt boundary of Al3Sc (L12), 1.81 per nm²", "note": "The clean boundary has 1.74 fΩ m² in r²SCAN. In r²SCAN and PBEsol and LAK this cell or the clean one lacks the second, refined self-consistent run, so their difference is less sure.", "r²SCAN": -3.0, "PBEsol": -3.0, "LAK": -3.0}, {"member": "P in place of Al at the Σ3 (111)[1-10] symmetric tilt boundary of NiAl (CsCl type), 3.52 per nm²", "note": "The clean boundary has 0.7 fΩ m² in r²SCAN. In r²SCAN and PBEsol and LAK this cell or the clean one lacks the second, refined self-consistent run, so their difference is less sure.", "r²SCAN": 32.0, "PBEsol": 33.0, "LAK": 30.0}, {"member": "P in place of Al at the Σ3 (111)[1-10] symmetric tilt boundary of RuAl (CsCl type), 3.24 per nm²", "note": "The clean boundary has 1.5 fΩ m² in r²SCAN. In r²SCAN and PBEsol and LAK this cell or the clean one lacks the second, refined self-consistent run, so their difference is less sure.", "r²SCAN": -1.0, "PBEsol": -3.0, "LAK": 0.0}, {"member": "P in place of Al at the Σ3 (112)[1-10] symmetric tilt boundary of Al3Sc (L12), 1.22 per nm²", "note": "The clean boundary has 1.78 fΩ m² in r²SCAN. In r²SCAN and PBEsol and LAK this cell or the clean one lacks the second, refined self-consistent run, so their difference is less sure. In the transmission's longer slab r²SCAN leaves a force of 0.10 eV/Å on a relaxed atom.", "r²SCAN": -1.0, "PBEsol": 0.0, "LAK": 0.0}, {"member": "P in place of Al at the Σ3 (112)[1-10] symmetric tilt boundary of NiAl (CsCl type), 2.49 per nm²", "note": "The clean boundary has 0.291 fΩ m² in r²SCAN. In r²SCAN and PBEsol and LAK this cell or the clean one lacks the second, refined self-consistent run, so their difference is less sure.", "r²SCAN": 46.0, "PBEsol": 48.0, "LAK": 42.0}, {"member": "P in place of Al at the Σ3 (112)[1-10] symmetric tilt boundary of RuAl (CsCl type), 2.29 per nm²", "note": "The clean boundary has 0.655 fΩ m² in r²SCAN. In r²SCAN the guest hardly binds to this boundary, if at all, so it wouldn't gather there. Its site lies 1.4 Å from the plane. In r²SCAN and PBEsol and LAK this cell or the clean one lacks the second, refined self-consistent run, so their difference is less sure.", "r²SCAN": 9.0, "PBEsol": 10.0, "LAK": 8.0}, {"member": "P in place of Al at the Σ5 (210)[001] symmetric tilt boundary of Al3Sc (L12), 2.68 per nm²", "note": "The clean boundary has 1.54 fΩ m² in r²SCAN. In r²SCAN and PBEsol and LAK this cell or the clean one lacks the second, refined self-consistent run, so their difference is less sure.", "r²SCAN": 33.0, "PBEsol": 32.0, "LAK": 32.0}, {"member": "P in place of Al at the Σ5 (210)[001] symmetric tilt boundary of NiAl (CsCl type), 2.73 per nm²", "note": "The clean boundary has 0.817 fΩ m² in r²SCAN. In r²SCAN and PBEsol and LAK this cell or the clean one lacks the second, refined self-consistent run, so their difference is less sure.", "r²SCAN": 4.0, "PBEsol": 4.0, "LAK": 4.0}, {"member": "P in place of Al at the Σ5 (210)[001] symmetric tilt boundary of RuAl (CsCl type), 2.51 per nm²", "note": "The clean boundary has 1.81 fΩ m² in r²SCAN. In r²SCAN and PBEsol and LAK this cell or the clean one lacks the second, refined self-consistent run, so their difference is less sure. In the transmission's longer slab r²SCAN leaves a force of 0.16 eV/Å on a relaxed atom.", "r²SCAN": 27.0, "PBEsol": 27.0, "LAK": 27.0}, {"member": "P in place of Al at the Σ5 (310)[001] symmetric tilt boundary of Al3Sc (L12), 1.89 per nm²", "note": "The clean boundary has 1.79 fΩ m² in r²SCAN. In r²SCAN and PBEsol and LAK this cell or the clean one lacks the second, refined self-consistent run, so their difference is less sure.", "r²SCAN": 17.0, "PBEsol": 19.0, "LAK": 17.0}, {"member": "P in place of Al at the Σ5 (310)[001] symmetric tilt boundary of CuAl2 (θ phase), 2.2 per nm²", "note": "The clean boundary has 0.502 fΩ m² in r²SCAN. Its disturbed atoms lie in separate layers, or spread over more than 9 Å, so it may include a fault beside the named boundary, and its values are those of the whole. In r²SCAN and PBEsol and LAK this cell or the clean one lacks the second, refined self-consistent run, so their difference is less sure.", "r²SCAN": 43.0, "PBEsol": 49.0, "LAK": 44.0}, {"member": "P in place of Al at the Σ5 (310)[001] symmetric tilt boundary of NiAl (CsCl type), 3.86 per nm²", "note": "The clean boundary has 0.575 fΩ m² in r²SCAN. From its start at the searched site the grains slid by 0.4 Å, and neighbours' distances changed by up to 0.4 Å. So the boundary has changed its form, and the added resistance includes that. In r²SCAN and PBEsol and LAK this cell or the clean one lacks the second, refined self-consistent run, so their difference is less sure.", "r²SCAN": 72.0, "PBEsol": 67.0, "LAK": 75.0}, {"member": "P in place of Al at the Σ5 (310)[001] symmetric tilt boundary of RuAl (CsCl type), 3.55 per nm²", "note": "The clean boundary has 2.39 fΩ m² in r²SCAN. In r²SCAN and PBEsol and LAK this cell or the clean one lacks the second, refined self-consistent run, so their difference is less sure. In the transmission's longer slab r²SCAN leaves a force of 0.11 eV/Å on a relaxed atom.", "r²SCAN": 11.0, "PBEsol": 12.0, "LAK": 10.0}, {"member": "P in place of Al at the Σ7 (321)[-111] symmetric tilt boundary of NiAl (CsCl type), 3.26 per nm²", "note": "The clean boundary has 0.739 fΩ m² in r²SCAN. In r²SCAN and PBEsol and LAK this cell or the clean one lacks the second, refined self-consistent run, so their difference is less sure.", "r²SCAN": 20.0, "PBEsol": 21.0, "LAK": 18.0}, {"member": "P in place of Al at the Σ7 (321)[-111] symmetric tilt boundary of RuAl (CsCl type), 3.0 per nm²", "note": "The clean boundary has 1.12 fΩ m² in r²SCAN. In r²SCAN and PBEsol and LAK this cell or the clean one lacks the second, refined self-consistent run, so their difference is less sure.", "r²SCAN": -8.0, "PBEsol": -7.0, "LAK": -10.0}, {"member": "P in place of Al at the Σ9 (221)[1-10] symmetric tilt boundary of NiAl (CsCl type), 4.06 per nm²", "note": "The clean boundary has 1.11 fΩ m² in r²SCAN. Few or none of the search's random starts led straight to this form, so a lower one may well exist. From its start at the searched site the grains slid by 0.4 Å, and neighbours' distances changed by up to 0.2 Å. So the boundary has changed its form, and the added resistance includes that. In r²SCAN and PBEsol and LAK this cell or the clean one lacks the second, refined self-consistent run, so their difference is less sure.", "r²SCAN": 5.0, "PBEsol": 6.0, "LAK": 4.0}, {"member": "P in place of Al at the Σ9 (221)[1-10] symmetric tilt boundary of RuAl (CsCl type), 3.75 per nm²", "note": "The clean boundary has 0.85 fΩ m² in r²SCAN. In r²SCAN and PBEsol and LAK this cell or the clean one lacks the second, refined self-consistent run, so their difference is less sure.", "r²SCAN": 22.0, "PBEsol": 22.0, "LAK": 20.0}, {"member": "P in place of Co at the Σ11 (113)[1-10] symmetric tilt boundary of CoSi2 (fluorite), 2.13 per nm²", "note": "The clean boundary has 1.99 fΩ m² in r²SCAN. In r²SCAN and PBEsol and LAK this cell or the clean one lacks the second, refined self-consistent run, so their difference is less sure.", "r²SCAN": 5.0, "PBEsol": 8.0, "LAK": 4.0}, {"member": "P in place of Co at the Σ3 (112)[1-10] symmetric tilt boundary of CoSi2 (fluorite), 2.89 per nm²", "note": "The clean boundary has 1.71 fΩ m² in r²SCAN. From its start at the searched site the grains slid by 0.4 Å, and neighbours' distances changed by up to 0.4 Å. So the boundary has changed its form, and the added resistance includes that. In r²SCAN and PBEsol and LAK this cell or the clean one lacks the second, refined self-consistent run, so their difference is less sure.", "r²SCAN": 23.0, "PBEsol": 23.0, "LAK": 22.0}, {"member": "P in place of Co at the Σ5 (310)[001] symmetric tilt boundary of CoSi2 (fluorite), 1.12 per nm²", "note": "The clean boundary has 2.35 fΩ m² in r²SCAN. Few or none of the search's random starts led straight to this form, so a lower one may well exist. In r²SCAN and PBEsol and LAK this cell or the clean one lacks the second, refined self-consistent run, so their difference is less sure.", "r²SCAN": 14.0, "PBEsol": 13.0, "LAK": 14.0}, {"member": "P in place of Co at the Σ9 (221)[1-10] symmetric tilt boundary of CoSi2 (fluorite), 2.36 per nm²", "note": "The clean boundary has 1.98 fΩ m² in r²SCAN. In r²SCAN the guest hardly binds to this boundary, if at all, so it wouldn't gather there. Its site lies 0.3 Å from the plane. In r²SCAN and PBEsol and LAK this cell or the clean one lacks the second, refined self-consistent run, so their difference is less sure.", "r²SCAN": 3.0, "PBEsol": 3.0, "LAK": 1.0}, {"member": "P in place of Cu at the (101)[010] symmetric tilt boundary of CuAl2 (θ phase), 4.34 per nm²", "note": "The clean boundary has 0.669 fΩ m² in r²SCAN. In r²SCAN the guest hardly binds to this boundary, if at all, so it wouldn't gather there. Its site lies 1.3 Å from the plane. From its start at the searched site the grains slid by 1.3 Å, and neighbours' distances changed by up to 0.7 Å. So the boundary has changed its form, and the added resistance includes that. In r²SCAN and PBEsol and LAK this cell or the clean one lacks the second, refined self-consistent run, so their difference is less sure.", "r²SCAN": 56.0, "PBEsol": 51.0, "LAK": 60.0}, {"member": "P in place of Cu at the (112)[1-10] symmetric tilt boundary of CuAl2 (θ phase), 1.21 per nm²", "note": "The clean boundary has 0.588 fΩ m² in r²SCAN. Its disturbed atoms lie in separate layers, or spread over more than 9 Å, so it may include a fault beside the named boundary, and its values are those of the whole. Few or none of the search's random starts led straight to this form, so a lower one may well exist. In r²SCAN and PBEsol and LAK this cell or the clean one lacks the second, refined self-consistent run, so their difference is less sure.", "r²SCAN": 24.0, "PBEsol": 26.0, "LAK": 24.0}, {"member": "P in place of Cu at the (211) twin boundary of CuAl2 (θ phase), 2.71 per nm²", "note": "The clean boundary has 0.914 fΩ m² in r²SCAN. Its disturbed atoms lie in separate layers, or spread over more than 9 Å, so it may include a fault beside the named boundary, and its values are those of the whole. In r²SCAN and PBEsol and LAK this cell or the clean one lacks the second, refined self-consistent run, so their difference is less sure.", "r²SCAN": 11.0, "PBEsol": 10.0, "LAK": 12.0}, {"member": "P in place of Cu at the Σ5 (310)[001] symmetric tilt boundary of CuAl2 (θ phase), 2.2 per nm²", "note": "The clean boundary has 0.502 fΩ m² in r²SCAN. Its disturbed atoms lie in separate layers, or spread over more than 9 Å, so it may include a fault beside the named boundary, and its values are those of the whole. In r²SCAN and PBEsol and LAK this cell or the clean one lacks the second, refined self-consistent run, so their difference is less sure.", "r²SCAN": 45.0, "PBEsol": 52.0, "LAK": 44.0}, {"member": "P in place of Mo at the (112)[1-10] symmetric tilt boundary of MoSi2 (C11b), 2.44 per nm²", "note": "The clean boundary has 14.8 fΩ m² in r²SCAN. In r²SCAN and PBEsol and LAK this cell or the clean one lacks the second, refined self-consistent run, so their difference is less sure. That matters more in this crystal. In the transmission's longer slab r²SCAN leaves a force of 0.11 eV/Å on a relaxed atom. In r²SCAN, PBEsol and LAK: a crystal has few channels. ", "r²SCAN": 80.0, "PBEsol": 79.0, "LAK": 84.0}, {"member": "P in place of Ni at the (011) twin boundary of NiSi (MnP type), 3.01 per nm²", "note": "The clean boundary has 1.84 fΩ m² in r²SCAN. From its start at the searched site the grains slid by 0.1 Å, and neighbours' distances changed by up to 0.9 Å. So the boundary has changed its form, and the added resistance includes that. In r²SCAN and PBEsol and LAK this cell or the clean one lacks the second, refined self-consistent run, so their difference is less sure.", "r²SCAN": 17.0, "PBEsol": 14.0, "LAK": 20.0}, {"member": "P in place of Ni at the (101) twin boundary of NiSi (MnP type), 1.98 per nm²", "note": "The clean boundary has 1.67 fΩ m² in r²SCAN. Few or none of the search's random starts led straight to this form, so a lower one may well exist. In r²SCAN and PBEsol and LAK this cell or the clean one lacks the second, refined self-consistent run, so their difference is less sure.", "r²SCAN": -14.0, "PBEsol": -13.0, "LAK": -14.0}, {"member": "P in place of Ni at the (110) twin boundary of NiSi (MnP type), 2.94 per nm²", "note": "The clean boundary has 1.17 fΩ m² in r²SCAN. In r²SCAN and PBEsol and LAK this cell or the clean one lacks the second, refined self-consistent run, so their difference is less sure.", "r²SCAN": 101.0, "PBEsol": 93.0, "LAK": 108.0}, {"member": "P in place of Ni at the (111) twin boundary of NiSi (MnP type), 2.63 per nm²", "note": "The clean boundary has 1.55 fΩ m² in r²SCAN. In r²SCAN and PBEsol and LAK this cell or the clean one lacks the second, refined self-consistent run, so their difference is less sure.", "r²SCAN": 5.0, "PBEsol": 8.0, "LAK": 3.0}, {"member": "P in place of Ni at the Σ3 (111)[1-10] symmetric tilt boundary of NiAl (CsCl type), 3.52 per nm²", "note": "The clean boundary has 0.7 fΩ m² in r²SCAN. In r²SCAN and PBEsol and LAK this cell or the clean one lacks the second, refined self-consistent run, so their difference is less sure.", "r²SCAN": 65.0, "PBEsol": 61.0, "LAK": 69.0}, {"member": "P in place of Ni at the Σ3 (112)[1-10] symmetric tilt boundary of NiAl (CsCl type), 2.49 per nm²", "note": "The clean boundary has 0.291 fΩ m² in r²SCAN. In r²SCAN and PBEsol and LAK this cell or the clean one lacks the second, refined self-consistent run, so their difference is less sure.", "r²SCAN": 155.0, "PBEsol": 153.0, "LAK": 151.0}, {"member": "P in place of Ni at the Σ5 (210)[001] symmetric tilt boundary of NiAl (CsCl type), 2.73 per nm²", "note": "The clean boundary has 0.817 fΩ m² in r²SCAN. In r²SCAN and PBEsol and LAK this cell or the clean one lacks the second, refined self-consistent run, so their difference is less sure.", "r²SCAN": 47.0, "PBEsol": 46.0, "LAK": 47.0}, {"member": "P in place of Ni at the Σ5 (310)[001] symmetric tilt boundary of NiAl (CsCl type), 3.86 per nm²", "note": "The clean boundary has 0.575 fΩ m² in r²SCAN. In r²SCAN and PBEsol and LAK this cell or the clean one lacks the second, refined self-consistent run, so their difference is less sure.", "r²SCAN": 123.0, "PBEsol": 119.0, "LAK": 125.0}, {"member": "P in place of Ni at the Σ7 (321)[-111] symmetric tilt boundary of NiAl (CsCl type), 3.26 per nm²", "note": "The clean boundary has 0.739 fΩ m² in r²SCAN. From its start at the searched site the grains slid by 0.7 Å, and neighbours' distances changed by up to 0.7 Å. So the boundary has changed its form, and the added resistance includes that. In r²SCAN and PBEsol and LAK this cell or the clean one lacks the second, refined self-consistent run, so their difference is less sure.", "r²SCAN": 67.0, "PBEsol": 62.0, "LAK": 64.0}, {"member": "P in place of Ni at the Σ9 (221)[1-10] symmetric tilt boundary of NiAl (CsCl type), 4.06 per nm²", "note": "The clean boundary has 1.11 fΩ m² in r²SCAN. Few or none of the search's random starts led straight to this form, so a lower one may well exist. In r²SCAN and PBEsol and LAK this cell or the clean one lacks the second, refined self-consistent run, so their difference is less sure.", "r²SCAN": 15.0, "PBEsol": 16.0, "LAK": 12.0}, {"member": "P in place of Ru at the Σ3 (111)[1-10] symmetric tilt boundary of RuAl (CsCl type), 3.24 per nm²", "note": "The clean boundary has 1.5 fΩ m² in r²SCAN. In r²SCAN and PBEsol and LAK this cell or the clean one lacks the second, refined self-consistent run, so their difference is less sure.", "r²SCAN": 38.0, "PBEsol": 33.0, "LAK": 42.0}, {"member": "P in place of Ru at the Σ3 (112)[1-10] symmetric tilt boundary of RuAl (CsCl type), 2.29 per nm²", "note": "The clean boundary has 0.655 fΩ m² in r²SCAN. From its start at the searched site the grains slid by 0.1 Å, and neighbours' distances changed by up to 0.8 Å. So the boundary has changed its form, and the added resistance includes that. In r²SCAN and PBEsol and LAK this cell or the clean one lacks the second, refined self-consistent run, so their difference is less sure.", "r²SCAN": 98.0, "PBEsol": 101.0, "LAK": 95.0}, {"member": "P in place of Ru at the Σ5 (210)[001] symmetric tilt boundary of RuAl (CsCl type), 2.51 per nm²", "note": "The clean boundary has 1.81 fΩ m² in r²SCAN. From its start at the searched site the grains slid by 1.7 Å, and neighbours' distances changed by up to 1.3 Å. So the boundary has changed its form, and the added resistance includes that. In r²SCAN and PBEsol and LAK this cell or the clean one lacks the second, refined self-consistent run, so their difference is less sure. In the transmission's longer slab r²SCAN leaves a force of 0.16 eV/Å on a relaxed atom.", "r²SCAN": 46.0, "PBEsol": 47.0, "LAK": 46.0}, {"member": "P in place of Ru at the Σ5 (310)[001] symmetric tilt boundary of RuAl (CsCl type), 3.55 per nm²", "note": "The clean boundary has 2.39 fΩ m² in r²SCAN. From its start at the searched site the grains slid by 0.7 Å, and neighbours' distances changed by up to 0.4 Å. So the boundary has changed its form, and the added resistance includes that. In r²SCAN and PBEsol and LAK this cell or the clean one lacks the second, refined self-consistent run, so their difference is less sure. In the transmission's longer slab r²SCAN leaves a force of 0.11 eV/Å on a relaxed atom.", "r²SCAN": -5.0, "PBEsol": -4.0, "LAK": -6.0}, {"member": "P in place of Ru at the Σ7 (321)[-111] symmetric tilt boundary of RuAl (CsCl type), 3.0 per nm²", "note": "The clean boundary has 1.12 fΩ m² in r²SCAN. From its start at the searched site the grains slid by 1.4 Å, and neighbours' distances changed by up to 1.1 Å. So the boundary has changed its form, and the added resistance includes that. In r²SCAN and PBEsol and LAK this cell or the clean one lacks the second, refined self-consistent run, so their difference is less sure.", "r²SCAN": 45.0, "PBEsol": 47.0, "LAK": 42.0}, {"member": "P in place of Ru at the Σ9 (221)[1-10] symmetric tilt boundary of RuAl (CsCl type), 3.75 per nm²", "note": "The clean boundary has 0.85 fΩ m² in r²SCAN. From its start at the searched site the grains slid by 0.8 Å, and neighbours' distances changed by up to 1.5 Å. So the boundary has changed its form, and the added resistance includes that. In r²SCAN and PBEsol and LAK this cell or the clean one lacks the second, refined self-consistent run, so their difference is less sure.", "r²SCAN": 66.0, "PBEsol": 66.0, "LAK": 66.0}, {"member": "P in place of Sc at the Σ11 (113)[1-10] symmetric tilt boundary of Al3Sc (L12), 1.81 per nm²", "note": "The clean boundary has 1.74 fΩ m² in r²SCAN. From its start at the searched site the grains slid by 0.2 Å, and neighbours' distances changed by up to 1.3 Å. So the boundary has changed its form, and the added resistance includes that. In r²SCAN and PBEsol and LAK this cell or the clean one lacks the second, refined self-consistent run, so their difference is less sure.", "r²SCAN": -17.0, "PBEsol": -18.0, "LAK": -17.0}, {"member": "P in place of Sc at the Σ3 (112)[1-10] symmetric tilt boundary of Al3Sc (L12), 1.22 per nm²", "note": "The clean boundary has 1.78 fΩ m² in r²SCAN. In r²SCAN and PBEsol and LAK this cell or the clean one lacks the second, refined self-consistent run, so their difference is less sure. In the transmission's longer slab r²SCAN leaves a force of 0.10 eV/Å on a relaxed atom.", "r²SCAN": 1.0, "PBEsol": 0.0, "LAK": 2.0}, {"member": "P in place of Sc at the Σ5 (210)[001] symmetric tilt boundary of Al3Sc (L12), 2.68 per nm²", "note": "The clean boundary has 1.54 fΩ m² in r²SCAN. In r²SCAN and PBEsol and LAK this cell or the clean one lacks the second, refined self-consistent run, so their difference is less sure.", "r²SCAN": 24.0, "PBEsol": 27.0, "LAK": 24.0}, {"member": "P in place of Sc at the Σ5 (310)[001] symmetric tilt boundary of Al3Sc (L12), 1.89 per nm²", "note": "The clean boundary has 1.79 fΩ m² in r²SCAN. In r²SCAN and PBEsol and LAK this cell or the clean one lacks the second, refined self-consistent run, so their difference is less sure.", "r²SCAN": 25.0, "PBEsol": 24.0, "LAK": 25.0}, {"member": "P in place of Si at the (011) twin boundary of NiSi (MnP type), 3.01 per nm²", "note": "The clean boundary has 1.84 fΩ m² in r²SCAN. In r²SCAN and PBEsol and LAK this cell or the clean one lacks the second, refined self-consistent run, so their difference is less sure.", "r²SCAN": 1.0, "PBEsol": 1.0, "LAK": 1.0}, {"member": "P in place of Si at the (011) twin boundary of TiSi2 (C54), 3.53 per nm²", "note": "The clean boundary has 0.827 fΩ m² in r²SCAN. In r²SCAN the guest hardly binds to this boundary, if at all, so it wouldn't gather there. Its site lies 2.0 Å from the plane. In r²SCAN and PBEsol and LAK this cell or the clean one lacks the second, refined self-consistent run, so their difference is less sure.", "r²SCAN": 21.0, "PBEsol": 22.0, "LAK": 22.0}, {"member": "P in place of Si at the (101) twin boundary of NiSi (MnP type), 1.98 per nm²", "note": "The clean boundary has 1.67 fΩ m² in r²SCAN. Few or none of the search's random starts led straight to this form, so a lower one may well exist. In r²SCAN and PBEsol and LAK this cell or the clean one lacks the second, refined self-consistent run, so their difference is less sure.", "r²SCAN": -4.0, "PBEsol": -4.0, "LAK": -5.0}, {"member": "P in place of Si at the (101) twin boundary of TiSi2 (C54), 2.49 per nm²", "note": "The clean boundary has 0.982 fΩ m² in r²SCAN. In r²SCAN the guest hardly binds to this boundary, if at all, so it wouldn't gather there. Its site lies 0.0 Å from the plane. In r²SCAN and PBEsol and LAK this cell or the clean one lacks the second, refined self-consistent run, so their difference is less sure.", "r²SCAN": 20.0, "PBEsol": 21.0, "LAK": 21.0}, {"member": "P in place of Si at the (110) twin boundary of NiSi (MnP type), 2.94 per nm²", "note": "The clean boundary has 1.17 fΩ m² in r²SCAN. In r²SCAN and PBEsol and LAK this cell or the clean one lacks the second, refined self-consistent run, so their difference is less sure.", "r²SCAN": 5.0, "PBEsol": 3.0, "LAK": 7.0}, {"member": "P in place of Si at the (111) twin boundary of NiSi (MnP type), 2.63 per nm²", "note": "The clean boundary has 1.55 fΩ m² in r²SCAN. In r²SCAN and PBEsol and LAK this cell or the clean one lacks the second, refined self-consistent run, so their difference is less sure.", "r²SCAN": 1.0, "PBEsol": 2.0, "LAK": -1.0}, {"member": "P in place of Si at the (112)[1-10] symmetric tilt boundary of MoSi2 (C11b), 1.22 per nm²", "note": "The clean boundary has 14.8 fΩ m² in r²SCAN. In r²SCAN and PBEsol and LAK this cell or the clean one lacks the second, refined self-consistent run, so their difference is less sure. That matters more in this crystal. In the transmission's longer slab r²SCAN leaves a force of 0.10 eV/Å on a relaxed atom. In r²SCAN, PBEsol and LAK: a crystal has few channels. ", "r²SCAN": -25.0, "PBEsol": -27.0, "LAK": -21.0}, {"member": "P in place of Si at the (113) twin boundary of TiSi2 (C54), 2.79 per nm²", "note": "The clean boundary has 1.67 fΩ m² in r²SCAN. In r²SCAN and PBEsol and LAK this cell or the clean one lacks the second, refined self-consistent run, so their difference is less sure.", "r²SCAN": 17.0, "PBEsol": 19.0, "LAK": 17.0}, {"member": "P in place of Si at the (131) twin boundary of TiSi2 (C54), 2.74 per nm²", "note": "The clean boundary has 1.94 fΩ m² in r²SCAN. In r²SCAN and PBEsol and LAK this cell or the clean one lacks the second, refined self-consistent run, so their difference is less sure.", "r²SCAN": -3.0, "PBEsol": -3.0, "LAK": -2.0}, {"member": "P in place of Si at the Σ11 (113)[1-10] symmetric tilt boundary of CoSi2 (fluorite), 2.13 per nm²", "note": "The clean boundary has 1.99 fΩ m² in r²SCAN. In r²SCAN and PBEsol and LAK this cell or the clean one lacks the second, refined self-consistent run, so their difference is less sure.", "r²SCAN": 19.0, "PBEsol": 18.0, "LAK": 20.0}, {"member": "P in place of Si at the Σ3 (112)[1-10] symmetric tilt boundary of CoSi2 (fluorite), 2.89 per nm²", "note": "The clean boundary has 1.71 fΩ m² in r²SCAN. In r²SCAN the guest hardly binds to this boundary, if at all, so it wouldn't gather there. Its site lies 1.2 Å from the plane. In r²SCAN and PBEsol and LAK this cell or the clean one lacks the second, refined self-consistent run, so their difference is less sure.", "r²SCAN": 12.0, "PBEsol": 12.0, "LAK": 13.0}, {"member": "P in place of Si at the Σ5 (310)[001] symmetric tilt boundary of CoSi2 (fluorite), 1.12 per nm²", "note": "The clean boundary has 2.35 fΩ m² in r²SCAN. Few or none of the search's random starts led straight to this form, so a lower one may well exist. In r²SCAN and PBEsol and LAK this cell or the clean one lacks the second, refined self-consistent run, so their difference is less sure.", "r²SCAN": 4.0, "PBEsol": 4.0, "LAK": 5.0}, {"member": "P in place of Si at the Σ9 (221)[1-10] symmetric tilt boundary of CoSi2 (fluorite), 2.36 per nm²", "note": "The clean boundary has 1.98 fΩ m² in r²SCAN. In r²SCAN and PBEsol and LAK this cell or the clean one lacks the second, refined self-consistent run, so their difference is less sure.", "r²SCAN": -6.0, "PBEsol": -5.0, "LAK": -6.0}, {"member": "P in place of Ti at the (011) twin boundary of TiSi2 (C54), 3.53 per nm²", "note": "The clean boundary has 0.827 fΩ m² in r²SCAN. In r²SCAN and PBEsol and LAK this cell or the clean one lacks the second, refined self-consistent run, so their difference is less sure.", "r²SCAN": 147.0, "PBEsol": 158.0, "LAK": 149.0}, {"member": "P in place of Ti at the (101) twin boundary of TiSi2 (C54), 2.49 per nm²", "note": "The clean boundary has 0.982 fΩ m² in r²SCAN. From its start at the searched site the grains slid by 0.1 Å, and neighbours' distances changed by up to 1.2 Å. So the boundary has changed its form, and the added resistance includes that. In r²SCAN and PBEsol and LAK this cell or the clean one lacks the second, refined self-consistent run, so their difference is less sure.", "r²SCAN": 18.0, "PBEsol": 18.0, "LAK": 18.0}, {"member": "P in place of Ti at the (113) twin boundary of TiSi2 (C54), 2.79 per nm²", "note": "The clean boundary has 1.67 fΩ m² in r²SCAN. In r²SCAN and PBEsol and LAK this cell or the clean one lacks the second, refined self-consistent run, so their difference is less sure.", "r²SCAN": 43.0, "PBEsol": 44.0, "LAK": 43.0}, {"member": "P in place of Ti at the (131) twin boundary of TiSi2 (C54), 2.74 per nm²", "note": "The clean boundary has 1.94 fΩ m² in r²SCAN. In r²SCAN and PBEsol and LAK this cell or the clean one lacks the second, refined self-consistent run, so their difference is less sure.", "r²SCAN": -9.0, "PBEsol": -8.0, "LAK": -8.0}], "agreement": {"margin": 3.0, "all methods": {"on_each_member's_sign": {"agree": 108, "disagree": 0, "too_close_to_tell": 24}, "on_each_pair's_order": {"agree": 7796, "disagree": 56, "too_close_to_tell": 794}}, "PBEsol against r²SCAN": {"on_each_member's_sign": {"agree": 111, "disagree": 0, "too_close_to_tell": 21}, "on_each_pair's_order": {"agree": 7937, "disagree": 9, "too_close_to_tell": 700}, "mean_difference": -2.83, "mean_absolute_difference_as_percent_of_the_mean_size": 6.5, "mean_absolute_difference_in_changes_between_members_as_percent_of_their_mean_size": 7.6}, "LAK against r²SCAN": {"on_each_member's_sign": {"agree": 112, "disagree": 0, "too_close_to_tell": 20}, "on_each_pair's_order": {"agree": 7955, "disagree": 7, "too_close_to_tell": 684}, "mean_difference": 2.26, "mean_absolute_difference_as_percent_of_the_mean_size": 5.3, "mean_absolute_difference_in_changes_between_members_as_percent_of_their_mean_size": 5.9}, "PBEsol+SOC against r²SCAN": {"on_each_member's_sign": {"agree": 11, "disagree": 0, "too_close_to_tell": 4}, "on_each_pair's_order": {"agree": 96, "disagree": 0, "too_close_to_tell": 9}, "mean_difference": -10.3, "mean_absolute_difference_as_percent_of_the_mean_size": 27.6, "mean_absolute_difference_in_changes_between_members_as_percent_of_their_mean_size": 28.6}}}]}